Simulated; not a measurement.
{"material": "As in Ag at 400 K", "family": "solutes at the grain boundaries of a chip's metals", "design": {"metal": "Ag", "solute": "As", "kelvin": 400}, "subject": "A solute's segregation to high-angle grain boundaries of a metal", "method": "The DFT code: r²SCAN with PAW at 420 eV and Gaussian smearing of 0.2 eV, extrapolated to none, with spin where the host is Ni, and a starting spin on solutes that may keep one. One solute lies in a cube of 108 atoms, or at one of three high-angle boundaries in a periodic bicrystal of 88 to 100. The learned potential PET-OMat (or PET-MAD, for O and F in Ni) picks up to four sites at each, and DFT relaxes them. The boundaries' widths, the harmonic vibrations and the thermal expansion come from such a potential. White and Coghlan's isotherm combines the sites. Each energy is corrected, from DFT's stress, for the strain that the cell would release if the grain could swell or the boundary widen. The boundary's stiffness is the potential's.", "check_against_measurements": {"summary": "Fourteen pairs, eleven in Cu or Ni and one each in Al, Pt and Nb, were compared with tracer diffusion, Auger spectra, microanalysis and boundary energies (among them Divinski and co-workers' on Ag, Bi, Ge and Ni in Cu), whose methods can differ by 0.3 eV, and by 0.9 for Fe in Cu. The change between two solutes, which was tested only in Cu and Ni, was 0.28 eV off, against 0.46 for predicting no change (in Cu alone, 0.27 against 0.34), with 17 of 18 large changes in the right direction, and our values were on average 0.2 eV too strong, and up to 0.5, or 0.7 for Co in Nb, a metal that isn't offered because one of our boundaries in it is unsound. The measured values were about 0.6 of ours, so the error grows with the strength, and none stronger than −1.1 eV was checked outside Fe. In Fe, which isn't offered, ten pairs did worse than predicting no change (0.55 against 0.35). Six more pairs, whose measurements are probably only bounds, came out 0.2 to 0.7 eV stronger than those, and nothing checks a solute in Ag, the deepest site or the added volume. The clean boundaries' energies, which the reports print, failed a check against hot metals (0.92 J/m² in Cu, against 0.63).", "properties": {"free energy of segregation to the boundaries": {"bar": "missed, with an error in a change of 0.28 eV on the fourteen pairs that we picked after seeing the measurements and before calculating, which is just at the bar and beats the 0.46 of predicting no change, and of 0.47 eV, with 12 of 18 large changes in the right direction, under the rules as first written, where predicting no change gives 0.39", "least_change_taken_as_resolved": "0.55 eV"}}, "failed": {"a clean boundary's energy": "an error in a change of 0.60 in the logarithm, against a bar of 0.30 and 0.50 for predicting no change"}}, "limits": "Three ordered boundaries stand for a polycrystal's. The sites fill independently, so solutes neither attract nor repel one another, beyond their own images 7 to 10 Å away. Whether the solute would dissolve or precipitate isn't tested. A site is set aside if the boundary rebuilds around it and stays so without the solute. In the small cell one grain can slide about 1 Å towards a solute. Such sites are kept, and their number is rough. A solute with no preference comes out near −0.05 eV, since the sites that are counted can make several monolayers. A solute with spin starts from one state in each cell, and no lower one is sought. In test cells of non-magnetic metals, of which only Cu's had a grain boundary, other starts lowered none by more than 0.13 eV, except Co in Au (0.7 eV).", "values": [{"property": "volume that one dissolved atom adds", "value": 1.895, "unit": "Å³"}, {"property": "free energy of segregation to the boundaries", "value": -0.259, "unit": "eV"}, {"property": "segregation energy at the deepest site that was calculated", "value": -0.535, "unit": "eV"}], "free_energy_of_segregation_eV_by_kelvin": {"400": -0.259, "500": -0.227, "600": -0.201, "700": -0.178, "800": -0.157, "900": -0.139}, "report": "Ag is fcc here, with a = 4.105 Å and a bulk modulus of 102 GPa.\nIn the grain, As (in place of one Ag, 12 neighbours at 2.92 Å and the next at 4.12) changes the volume by +1.89 Å³, or +11% of one Ag atom's. The learned potential PET-OMat relaxed that cell, and r²SCAN's forces on it were too small to ask for a further step.\nThe energy to move one As from the grain to each site, without vibrations, so that a negative one attracts it. The learned potential PET-OMat picked and first relaxed these sites, and r²SCAN in the DFT code relaxed them further wherever its forces asked for that. A site's number names a place in that clean boundary, and is the same for every solute in this metal. Its count can take in other sites that are nearly alike.\n  Σ5(210) tilt, clean 0.58 J/m² at 0 K:\n    -0.54 eV, counted as 10.6 sites/nm² (in place of one Ag, 0.1 Å from site 1, with like sites only 2.62 Å apart, 10 neighbours at 2.55–3.25 Å and the next at 3.91)\n    -0.32 eV, counted as 5.3 sites/nm² (interstitial, 11 neighbours at 2.56–3.45 Å and the next at 4.09)\n    -0.07 eV, counted as 5.3 sites/nm² (in place of one Ag, 0.4 Å from site 2, 12 neighbours at 2.73–3.44 Å and the next at 3.86)\n  Σ9(221) tilt, clean 0.45 J/m² at 0 K:\n    -0.20 eV, counted as 7.9 sites/nm² (in place of one Ag, 0.0 Å from site 1, with like sites only 2.90 Å apart, 10 neighbours at 2.67–2.94 Å and the next at 4.02)\n    -0.14 eV, counted as 7.9 sites/nm² (in place of one Ag, 0.1 Å from site 2, with like sites only 2.90 Å apart, 10 neighbours at 2.67–2.97 Å and the next at 3.82)\n    -0.08 eV, counted as 7.9 sites/nm² (in place of one Ag, 0.1 Å from site 7, with like sites only 2.90 Å apart, 11 neighbours at 2.86–2.95 Å and the next at 4.04)\n    +0.11 eV, counted as 7.9 sites/nm² (interstitial, with like sites only 2.89 Å apart, 8 neighbours at 2.50–2.70 Å and the next at 3.60)\n  Σ5(100) twist, clean 0.47 J/m² at 0 K:\n    -0.29 eV, counted as 19.0 sites/nm² (in place of one Ag, 0.1 Å from site 1, with like sites only 2.71 Å apart, 10 neighbours at 2.64–3.14 Å and the next at 3.82)\n    -0.14 eV, counted as 9.5 sites/nm² (interstitial, 9 neighbours at 2.56–2.87 Å and the next at 3.68)\n    -0.08 eV, counted as 4.7 sites/nm² (in place of one Ag, 0.1 Å from site 2, 12 neighbours at 2.93–3.15 Å and the next at 4.06)\n    +0.02 eV, counted as 19.0 sites/nm² (in place of one Ag, 0.1 Å from site 3, with like sites only 2.85 Å apart, 12 neighbours at 2.80–3.08 Å and the next at 4.05)\nTo the three boundaries together, at 400 K and a quarter of a monolayer, the free energy of segregation is -0.26 eV. It would be -0.41 without the vibrations and thermal expansion, which are the learned potential's, on the structures that it relaxed.\nThe isotherm gives every solute a lone atom's energy, even on neighbouring sites. If only every second one could fill where like sites are marked as close, and no site but those listed, the free energy would be -0.19 eV.", "cells": [{"cell": "clean grain", "dft_version": "0.2.0", "k_mesh": [6, 6, 6], "energy_eV": -821225.5032094361, "stress_GPa": [[0.0319, -0.0, 0.0], [-0.0, 0.0319, -0.0], [0.0, -0.0, 0.0319]], "total_site_moment_bohr_magnetons": 0.0, "start_made_by": "the ideal lattice", "start_angstrom": {"symbols": ["Ag", "Ag", "Ag", "Ag", "Ag", "Ag", "Ag", "Ag", "Ag", "Ag", "Ag", "Ag", "Ag", "Ag", "Ag", "Ag", "Ag", "Ag", "Ag", "Ag", "Ag", "Ag", "Ag", "Ag", "Ag", "Ag", "Ag", "Ag", "Ag", "Ag", "Ag", "Ag", "Ag", "Ag", "Ag", "Ag", "Ag", "Ag", "Ag", "Ag", "Ag", "Ag", "Ag", "Ag", "Ag", "Ag", "Ag", "Ag", "Ag", "Ag", "Ag", "Ag", "Ag", "Ag", "Ag", "Ag", "Ag", "Ag", "Ag", "Ag", "Ag", "Ag", "Ag", "Ag", "Ag", "Ag", "Ag", "Ag", "Ag", "Ag", "Ag", "Ag", "Ag", "Ag", "Ag", "Ag", "Ag", "Ag", "Ag", "Ag", "Ag", "Ag", "Ag", "Ag", "Ag", "Ag", "Ag", "Ag", "Ag", "Ag", "Ag", "Ag", "Ag", "Ag", "Ag", "Ag", "Ag", "Ag", "Ag", "Ag", "Ag", "Ag", "Ag", "Ag", "Ag", "Ag", "Ag", "Ag"], "cell": [[12.3144, 0.0, 0.0], [0.0, 12.3144, 0.0], [0.0, 0.0, 12.3144]], "positions": [[0.0, 0.0, 0.0], [0.0, 2.0524, 2.0524], [2.0524, 0.0, 2.0524], [2.0524, 2.0524, 0.0], [0.0, 0.0, 4.1048], [0.0, 2.0524, 6.1572], [2.0524, 0.0, 6.1572], [2.0524, 2.0524, 4.1048], [0.0, 0.0, 8.2096], [0.0, 2.0524, 10.262], [2.0524, 0.0, 10.262], [2.0524, 2.0524, 8.2096], [0.0, 4.1048, 0.0], [0.0, 6.1572, 2.0524], [2.0524, 4.1048, 2.0524], [2.0524, 6.1572, 0.0], [0.0, 4.1048, 4.1048], [0.0, 6.1572, 6.1572], [2.0524, 4.1048, 6.1572], [2.0524, 6.1572, 4.1048], [0.0, 4.1048, 8.2096], [0.0, 6.1572, 10.262], [2.0524, 4.1048, 10.262], [2.0524, 6.1572, 8.2096], [0.0, 8.2096, 0.0], [0.0, 10.262, 2.0524], [2.0524, 8.2096, 2.0524], [2.0524, 10.262, 0.0], [0.0, 8.2096, 4.1048], [0.0, 10.262, 6.1572], [2.0524, 8.2096, 6.1572], [2.0524, 10.262, 4.1048], [0.0, 8.2096, 8.2096], [0.0, 10.262, 10.262], [2.0524, 8.2096, 10.262], [2.0524, 10.262, 8.2096], [4.1048, 0.0, 0.0], [4.1048, 2.0524, 2.0524], [6.1572, 0.0, 2.0524], [6.1572, 2.0524, 0.0], [4.1048, 0.0, 4.1048], [4.1048, 2.0524, 6.1572], [6.1572, 0.0, 6.1572], [6.1572, 2.0524, 4.1048], [4.1048, 0.0, 8.2096], [4.1048, 2.0524, 10.262], [6.1572, 0.0, 10.262], [6.1572, 2.0524, 8.2096], [4.1048, 4.1048, 0.0], [4.1048, 6.1572, 2.0524], [6.1572, 4.1048, 2.0524], [6.1572, 6.1572, 0.0], [4.1048, 4.1048, 4.1048], [4.1048, 6.1572, 6.1572], [6.1572, 4.1048, 6.1572], [6.1572, 6.1572, 4.1048], [4.1048, 4.1048, 8.2096], [4.1048, 6.1572, 10.262], [6.1572, 4.1048, 10.262], [6.1572, 6.1572, 8.2096], [4.1048, 8.2096, 0.0], [4.1048, 10.262, 2.0524], [6.1572, 8.2096, 2.0524], [6.1572, 10.262, 0.0], [4.1048, 8.2096, 4.1048], [4.1048, 10.262, 6.1572], [6.1572, 8.2096, 6.1572], [6.1572, 10.262, 4.1048], [4.1048, 8.2096, 8.2096], [4.1048, 10.262, 10.262], [6.1572, 8.2096, 10.262], [6.1572, 10.262, 8.2096], [8.2096, 0.0, 0.0], [8.2096, 2.0524, 2.0524], [10.262, 0.0, 2.0524], [10.262, 2.0524, 0.0], [8.2096, 0.0, 4.1048], [8.2096, 2.0524, 6.1572], [10.262, 0.0, 6.1572], [10.262, 2.0524, 4.1048], [8.2096, 0.0, 8.2096], [8.2096, 2.0524, 10.262], [10.262, 0.0, 10.262], [10.262, 2.0524, 8.2096], [8.2096, 4.1048, 0.0], [8.2096, 6.1572, 2.0524], [10.262, 4.1048, 2.0524], [10.262, 6.1572, 0.0], [8.2096, 4.1048, 4.1048], [8.2096, 6.1572, 6.1572], [10.262, 4.1048, 6.1572], [10.262, 6.1572, 4.1048], [8.2096, 4.1048, 8.2096], [8.2096, 6.1572, 10.262], [10.262, 4.1048, 10.262], [10.262, 6.1572, 8.2096], [8.2096, 8.2096, 0.0], [8.2096, 10.262, 2.0524], [10.262, 8.2096, 2.0524], [10.262, 10.262, 0.0], [8.2096, 8.2096, 4.1048], [8.2096, 10.262, 6.1572], [10.262, 8.2096, 6.1572], [10.262, 10.262, 4.1048], [8.2096, 8.2096, 8.2096], [8.2096, 10.262, 10.262], [10.262, 8.2096, 10.262], [10.262, 10.262, 8.2096]]}, "relaxed_by_dft_angstrom": {"symbols": ["Ag", "Ag", "Ag", "Ag", "Ag", "Ag", "Ag", "Ag", "Ag", "Ag", "Ag", "Ag", "Ag", "Ag", "Ag", "Ag", "Ag", "Ag", "Ag", "Ag", "Ag", "Ag", "Ag", "Ag", "Ag", "Ag", "Ag", "Ag", "Ag", "Ag", "Ag", "Ag", "Ag", "Ag", "Ag", "Ag", "Ag", "Ag", "Ag", "Ag", "Ag", "Ag", "Ag", "Ag", "Ag", "Ag", "Ag", "Ag", "Ag", "Ag", "Ag", "Ag", "Ag", "Ag", "Ag", "Ag", "Ag", "Ag", "Ag", "Ag", "Ag", "Ag", "Ag", "Ag", "Ag", "Ag", "Ag", "Ag", "Ag", "Ag", "Ag", "Ag", "Ag", "Ag", "Ag", "Ag", "Ag", "Ag", "Ag", "Ag", "Ag", "Ag", "Ag", "Ag", "Ag", "Ag", "Ag", "Ag", "Ag", "Ag", "Ag", "Ag", "Ag", "Ag", "Ag", "Ag", "Ag", "Ag", "Ag", "Ag", "Ag", "Ag", "Ag", "Ag", "Ag", "Ag", "Ag", "Ag"], "cell": [[12.3144, 0.0, 0.0], [0.0, 12.3144, 0.0], [0.0, 0.0, 12.3144]], "positions": [[0.0, 0.0, 0.0], [0.0, 2.0524, 2.0524], [2.0524, 0.0, 2.0524], [2.0524, 2.0524, 0.0], [0.0, 0.0, 4.1048], [0.0, 2.0524, 6.1572], [2.0524, 0.0, 6.1572], [2.0524, 2.0524, 4.1048], [0.0, 0.0, 8.2096], [0.0, 2.0524, 10.262], [2.0524, 0.0, 10.262], [2.0524, 2.0524, 8.2096], [0.0, 4.1048, 0.0], [0.0, 6.1572, 2.0524], [2.0524, 4.1048, 2.0524], [2.0524, 6.1572, 0.0], [0.0, 4.1048, 4.1048], [0.0, 6.1572, 6.1572], [2.0524, 4.1048, 6.1572], [2.0524, 6.1572, 4.1048], [0.0, 4.1048, 8.2096], [0.0, 6.1572, 10.262], [2.0524, 4.1048, 10.262], [2.0524, 6.1572, 8.2096], [0.0, 8.2096, 0.0], [0.0, 10.262, 2.0524], [2.0524, 8.2096, 2.0524], [2.0524, 10.262, 0.0], [0.0, 8.2096, 4.1048], [0.0, 10.262, 6.1572], [2.0524, 8.2096, 6.1572], [2.0524, 10.262, 4.1048], [0.0, 8.2096, 8.2096], [0.0, 10.262, 10.262], [2.0524, 8.2096, 10.262], [2.0524, 10.262, 8.2096], [4.1048, 0.0, 0.0], [4.1048, 2.0524, 2.0524], [6.1572, 0.0, 2.0524], [6.1572, 2.0524, 0.0], [4.1048, 0.0, 4.1048], [4.1048, 2.0524, 6.1572], [6.1572, 0.0, 6.1572], [6.1572, 2.0524, 4.1048], [4.1048, 0.0, 8.2096], [4.1048, 2.0524, 10.262], [6.1572, 0.0, 10.262], [6.1572, 2.0524, 8.2096], [4.1048, 4.1048, 0.0], [4.1048, 6.1572, 2.0524], [6.1572, 4.1048, 2.0524], [6.1572, 6.1572, 0.0], [4.1048, 4.1048, 4.1048], [4.1048, 6.1572, 6.1572], [6.1572, 4.1048, 6.1572], [6.1572, 6.1572, 4.1048], [4.1048, 4.1048, 8.2096], [4.1048, 6.1572, 10.262], [6.1572, 4.1048, 10.262], [6.1572, 6.1572, 8.2096], [4.1048, 8.2096, 0.0], [4.1048, 10.262, 2.0524], [6.1572, 8.2096, 2.0524], [6.1572, 10.262, 0.0], [4.1048, 8.2096, 4.1048], [4.1048, 10.262, 6.1572], [6.1572, 8.2096, 6.1572], [6.1572, 10.262, 4.1048], [4.1048, 8.2096, 8.2096], [4.1048, 10.262, 10.262], [6.1572, 8.2096, 10.262], [6.1572, 10.262, 8.2096], [8.2096, 0.0, 0.0], [8.2096, 2.0524, 2.0524], [10.262, 0.0, 2.0524], [10.262, 2.0524, 0.0], [8.2096, 0.0, 4.1048], [8.2096, 2.0524, 6.1572], [10.262, 0.0, 6.1572], [10.262, 2.0524, 4.1048], [8.2096, 0.0, 8.2096], [8.2096, 2.0524, 10.262], [10.262, 0.0, 10.262], [10.262, 2.0524, 8.2096], [8.2096, 4.1048, 0.0], [8.2096, 6.1572, 2.0524], [10.262, 4.1048, 2.0524], [10.262, 6.1572, 0.0], [8.2096, 4.1048, 4.1048], [8.2096, 6.1572, 6.1572], [10.262, 4.1048, 6.1572], [10.262, 6.1572, 4.1048], [8.2096, 4.1048, 8.2096], [8.2096, 6.1572, 10.262], [10.262, 4.1048, 10.262], [10.262, 6.1572, 8.2096], [8.2096, 8.2096, 0.0], [8.2096, 10.262, 2.0524], [10.262, 8.2096, 2.0524], [10.262, 10.262, 0.0], [8.2096, 8.2096, 4.1048], [8.2096, 10.262, 6.1572], [10.262, 8.2096, 6.1572], [10.262, 10.262, 4.1048], [8.2096, 8.2096, 8.2096], [8.2096, 10.262, 10.262], [10.262, 8.2096, 10.262], [10.262, 10.262, 8.2096]]}}, {"cell": "grain with one As", "site": "in place of one Ag, 12 neighbours at 2.92 Å and the next at 4.12", "energy_from_the_grain_eV": 0.0, "k_mesh": [6, 6, 6], "energy_eV": -818485.8011460922, "stress_GPa": [[-0.0718, -0.0, -0.0], [-0.0, -0.0718, -0.0], [-0.0, -0.0, -0.0718]], "total_site_moment_bohr_magnetons": 0.0, "start_made_by": "relaxation in the learned potential PET-OMat", "start_angstrom": {"symbols": ["As", "Ag", "Ag", "Ag", "Ag", "Ag", "Ag", "Ag", "Ag", "Ag", "Ag", "Ag", "Ag", "Ag", "Ag", "Ag", "Ag", "Ag", "Ag", "Ag", "Ag", "Ag", "Ag", "Ag", "Ag", "Ag", "Ag", "Ag", "Ag", "Ag", "Ag", "Ag", "Ag", "Ag", "Ag", "Ag", "Ag", "Ag", "Ag", "Ag", "Ag", "Ag", "Ag", "Ag", "Ag", "Ag", "Ag", "Ag", "Ag", "Ag", "Ag", "Ag", "Ag", "Ag", "Ag", "Ag", "Ag", "Ag", "Ag", "Ag", "Ag", "Ag", "Ag", "Ag", "Ag", "Ag", "Ag", "Ag", "Ag", "Ag", "Ag", "Ag", "Ag", "Ag", "Ag", "Ag", "Ag", "Ag", "Ag", "Ag", "Ag", "Ag", "Ag", "Ag", "Ag", "Ag", "Ag", "Ag", "Ag", "Ag", "Ag", "Ag", "Ag", "Ag", "Ag", "Ag", "Ag", "Ag", "Ag", "Ag", "Ag", "Ag", "Ag", "Ag", "Ag", "Ag", "Ag", "Ag"], "cell": [[12.3144, 0.0, 0.0], [0.0, 12.3144, 0.0], [0.0, 0.0, 12.3144]], "positions": [[0.001142, 0.002503, 0.005775], [0.001142, 2.068595, 2.071867], [2.067234, 0.002503, 2.071867], [2.067234, 2.068595, 0.005775], [0.001142, 0.002503, 4.125929], [0.001142, 2.059561, 6.162975], [2.058199, 0.002503, 6.162975], [2.055897, 2.057259, 4.114564], [0.001142, 0.002503, 8.200022], [0.001142, 2.068595, 10.254083], [2.067234, 0.002503, 10.254083], [2.055897, 2.057259, 8.211386], [0.001142, 4.122657, 0.005775], [0.001142, 6.159703, 2.062833], [2.055897, 4.111292, 2.060531], [2.058199, 6.159703, 0.005775], [0.001142, 4.106776, 4.110048], [0.001142, 6.159703, 6.162975], [2.054193, 4.109135, 6.162975], [2.054193, 6.159703, 4.112407], [0.001142, 4.106776, 8.215902], [0.001142, 6.159703, 10.263117], [2.055897, 4.111292, 10.265419], [2.054193, 6.159703, 8.213543], [0.001142, 8.19675, 0.005775], [0.001142, 10.250811, 2.071867], [2.055897, 8.208115, 2.060531], [2.067234, 10.250811, 0.005775], [0.001142, 8.21263, 4.110048], [0.001142, 10.259845, 6.162975], [2.054193, 8.210271, 6.162975], [2.055897, 10.262148, 4.114564], [0.001142, 8.21263, 8.215902], [0.001142, 10.250811, 10.254083], [2.055897, 8.208115, 10.265419], [2.055897, 10.262148, 8.211386], [4.121295, 0.002503, 0.005775], [4.10993, 2.057259, 2.060531], [6.158342, 0.002503, 2.062833], [6.158342, 2.059561, 0.005775], [4.105415, 0.002503, 4.110048], [4.107774, 2.055555, 6.162975], [6.158342, 0.002503, 6.162975], [6.158342, 2.055555, 4.112407], [4.105415, 0.002503, 8.215902], [4.10993, 2.057259, 10.265419], [6.158342, 0.002503, 10.263117], [6.158342, 2.055555, 8.213543], [4.105415, 4.106776, 0.005775], [4.107774, 6.159703, 2.058827], [6.158342, 4.109135, 2.058827], [6.158342, 6.159703, 0.005775], [4.107272, 4.108634, 4.111906], [4.106636, 6.159703, 6.162975], [6.158342, 4.107998, 6.162975], [6.158342, 6.159703, 4.11127], [4.107272, 4.108634, 8.214045], [4.107774, 6.159703, 10.267124], [6.158342, 4.109135, 10.267124], [6.158342, 6.159703, 8.214681], [4.105415, 8.21263, 0.005775], [4.10993, 10.262148, 2.060531], [6.158342, 8.210271, 2.058827], [6.158342, 10.259845, 0.005775], [4.107272, 8.210773, 4.111906], [4.107774, 10.263852, 6.162975], [6.158342, 8.211409, 6.162975], [6.158342, 10.263852, 4.112407], [4.107272, 8.210773, 8.214045], [4.10993, 10.262148, 10.265419], [6.158342, 8.210271, 10.267124], [6.158342, 10.263852, 8.213543], [8.195388, 0.002503, 0.005775], [8.206753, 2.057259, 2.060531], [10.249449, 0.002503, 2.071867], [10.249449, 2.068595, 0.005775], [8.211268, 0.002503, 4.110048], [8.208909, 2.055555, 6.162975], [10.258484, 0.002503, 6.162975], [10.260786, 2.057259, 4.114564], [8.211268, 0.002503, 8.215902], [8.206753, 2.057259, 10.265419], [10.249449, 0.002503, 10.254083], [10.260786, 2.057259, 8.211386], [8.211268, 4.106776, 0.005775], [8.208909, 6.159703, 2.058827], [10.260786, 4.111292, 2.060531], [10.258484, 6.159703, 0.005775], [8.209411, 4.108634, 4.111906], [8.210047, 6.159703, 6.162975], [10.26249, 4.109135, 6.162975], [10.26249, 6.159703, 4.112407], [8.209411, 4.108634, 8.214045], [8.208909, 6.159703, 10.267124], [10.260786, 4.111292, 10.265419], [10.26249, 6.159703, 8.213543], [8.211268, 8.21263, 0.005775], [8.206753, 10.262148, 2.060531], [10.260786, 8.208115, 2.060531], [10.249449, 10.250811, 0.005775], [8.209411, 8.210773, 4.111906], [8.208909, 10.263852, 6.162975], [10.26249, 8.210271, 6.162975], [10.260786, 10.262148, 4.114564], [8.209411, 8.210773, 8.214045], [8.206753, 10.262148, 10.265419], [10.260786, 8.208115, 10.265419], [10.260786, 10.262148, 8.211386]]}, "relaxed_by_dft_angstrom": {"symbols": ["As", "Ag", "Ag", "Ag", "Ag", "Ag", "Ag", "Ag", "Ag", "Ag", "Ag", "Ag", "Ag", "Ag", "Ag", "Ag", "Ag", "Ag", "Ag", "Ag", "Ag", "Ag", "Ag", "Ag", "Ag", "Ag", "Ag", "Ag", "Ag", "Ag", "Ag", "Ag", "Ag", "Ag", "Ag", "Ag", "Ag", "Ag", "Ag", "Ag", "Ag", "Ag", "Ag", "Ag", "Ag", "Ag", "Ag", "Ag", "Ag", "Ag", "Ag", "Ag", "Ag", "Ag", "Ag", "Ag", "Ag", "Ag", "Ag", "Ag", "Ag", "Ag", "Ag", "Ag", "Ag", "Ag", "Ag", "Ag", "Ag", "Ag", "Ag", "Ag", "Ag", "Ag", "Ag", "Ag", "Ag", "Ag", "Ag", "Ag", "Ag", "Ag", "Ag", "Ag", "Ag", "Ag", "Ag", "Ag", "Ag", "Ag", "Ag", "Ag", "Ag", "Ag", "Ag", "Ag", "Ag", "Ag", "Ag", "Ag", "Ag", "Ag", "Ag", "Ag", "Ag", "Ag", "Ag", "Ag"], "cell": [[12.3144, 0.0, 0.0], [0.0, 12.3144, 0.0], [0.0, 0.0, 12.3144]], "positions": [[0.001142, 0.002503, 0.005775], [0.001142, 2.068595, 2.071867], [2.067234, 0.002503, 2.071867], [2.067234, 2.068595, 0.005775], [0.001142, 0.002503, 4.125929], [0.001142, 2.059561, 6.162975], [2.0582, 0.002503, 6.162975], [2.055897, 2.057259, 4.114564], [0.001142, 0.002503, 8.200022], [0.001142, 2.068595, 10.254083], [2.067234, 0.002503, 10.254083], [2.055897, 2.057259, 8.211386], [0.001142, 4.122657, 0.005775], [0.001142, 6.159703, 2.062833], [2.055897, 4.111292, 2.060531], [2.0582, 6.159703, 0.005775], [0.001142, 4.106776, 4.110048], [0.001142, 6.159703, 6.162975], [2.054193, 4.109135, 6.162975], [2.054193, 6.159703, 4.112407], [0.001142, 4.106776, 8.215902], [0.001142, 6.159703, 10.263117], [2.055897, 4.111292, 10.265419], [2.054193, 6.159703, 8.213543], [0.001142, 8.19675, 0.005775], [0.001142, 10.250811, 2.071867], [2.055897, 8.208115, 2.060531], [2.067234, 10.250811, 0.005775], [0.001142, 8.21263, 4.110048], [0.001142, 10.259845, 6.162975], [2.054193, 8.210271, 6.162975], [2.055897, 10.262148, 4.114564], [0.001142, 8.21263, 8.215902], [0.001142, 10.250811, 10.254083], [2.055897, 8.208115, 10.265419], [2.055897, 10.262148, 8.211386], [4.121295, 0.002503, 0.005775], [4.10993, 2.057259, 2.060531], [6.158342, 0.002503, 2.062833], [6.158342, 2.059561, 0.005775], [4.105415, 0.002503, 4.110048], [4.107774, 2.055555, 6.162975], [6.158342, 0.002503, 6.162975], [6.158342, 2.055555, 4.112407], [4.105415, 0.002503, 8.215902], [4.10993, 2.057259, 10.265419], [6.158342, 0.002503, 10.263117], [6.158342, 2.055555, 8.213543], [4.105415, 4.106776, 0.005775], [4.107774, 6.159703, 2.058827], [6.158342, 4.109135, 2.058827], [6.158342, 6.159703, 0.005775], [4.107272, 4.108634, 4.111906], [4.106636, 6.159703, 6.162975], [6.158342, 4.107998, 6.162975], [6.158342, 6.159703, 4.11127], [4.107272, 4.108634, 8.214045], [4.107774, 6.159703, 10.267124], [6.158342, 4.109135, 10.267124], [6.158342, 6.159703, 8.214681], [4.105415, 8.21263, 0.005775], [4.10993, 10.262148, 2.060531], [6.158342, 8.210271, 2.058827], [6.158342, 10.259845, 0.005775], [4.107272, 8.210773, 4.111906], [4.107774, 10.263852, 6.162975], [6.158342, 8.211409, 6.162975], [6.158342, 10.263852, 4.112407], [4.107272, 8.210773, 8.214045], [4.10993, 10.262148, 10.265419], [6.158342, 8.210271, 10.267124], [6.158342, 10.263852, 8.213543], [8.195388, 0.002503, 0.005775], [8.206753, 2.057259, 2.060531], [10.24945, 0.002503, 2.071867], [10.24945, 2.068595, 0.005775], [8.211269, 0.002503, 4.110048], [8.20891, 2.055555, 6.162975], [10.258484, 0.002503, 6.162975], [10.260786, 2.057259, 4.114564], [8.211269, 0.002503, 8.215902], [8.206753, 2.057259, 10.265419], [10.24945, 0.002503, 10.254083], [10.260786, 2.057259, 8.211386], [8.211269, 4.106776, 0.005775], [8.20891, 6.159703, 2.058827], [10.260786, 4.111292, 2.060531], [10.258484, 6.159703, 0.005775], [8.209411, 4.108634, 4.111906], [8.210047, 6.159703, 6.162975], [10.26249, 4.109135, 6.162975], [10.26249, 6.159703, 4.112407], [8.209411, 4.108634, 8.214045], [8.20891, 6.159703, 10.267124], [10.260786, 4.111292, 10.265419], [10.26249, 6.159703, 8.213543], [8.211269, 8.21263, 0.005775], [8.206753, 10.262148, 2.060531], [10.260786, 8.208115, 2.060531], [10.24945, 10.250811, 0.005775], [8.209411, 8.210773, 4.111906], [8.20891, 10.263852, 6.162975], [10.26249, 8.210271, 6.162975], [10.260786, 10.262148, 4.114564], [8.209411, 8.210773, 8.214045], [8.206753, 10.262148, 10.265419], [10.260786, 8.208115, 10.265419], [10.260786, 10.262148, 8.211386]]}}, {"cell": "clean Σ5(210) tilt boundary", "dft_version": "0.2.0", "k_mesh": [4, 4, 2], "energy_eV": -669141.2362920506, "stress_GPa": [[1.3057, 0.0132, -0.051], [0.0132, 1.2014, -0.0034], [-0.051, -0.0034, -0.1308]], "total_site_moment_bohr_magnetons": 0.0, "start_made_by": "relaxation in the learned potential PET-OMat", "start_angstrom": {"symbols": ["Ag", "Ag", "Ag", "Ag", "Ag", "Ag", "Ag", "Ag", "Ag", "Ag", "Ag", "Ag", "Ag", "Ag", "Ag", "Ag", "Ag", "Ag", "Ag", "Ag", "Ag", "Ag", "Ag", "Ag", "Ag", "Ag", "Ag", "Ag", "Ag", "Ag", "Ag", "Ag", "Ag", "Ag", "Ag", "Ag", "Ag", "Ag", "Ag", "Ag", "Ag", "Ag", "Ag", "Ag", "Ag", "Ag", "Ag", "Ag", "Ag", "Ag", "Ag", "Ag", "Ag", "Ag", "Ag", "Ag", "Ag", "Ag", "Ag", "Ag", "Ag", "Ag", "Ag", "Ag", "Ag", "Ag", "Ag", "Ag", "Ag", "Ag", "Ag", "Ag", "Ag", "Ag", "Ag", "Ag", "Ag", "Ag", "Ag", "Ag", "Ag", "Ag", "Ag", "Ag", "Ag", "Ag", "Ag", "Ag"], "cell": [[8.2096, 0.0, 0.0], [0.0, 9.178612, 0.0], [-2.086607, -0.99435, 21.018016]], "positions": [[4.089024, 8.256293, 16.627989], [6.142003, 0.903099, 17.234686], [4.088238, 2.681106, 18.264628], [4.086568, -0.025591, 19.234458], [6.138613, 1.785437, 20.091038], [6.138216, -0.969937, 21.029287], [2.067226, 1.858345, 0.949521], [4.119271, 3.669373, 1.806101], [4.117601, 0.962676, 2.775931], [2.063837, 2.740683, 3.805873], [2.064415, -0.023205, 4.41257], [4.09485, 1.889257, 15.314004], [6.152598, 3.696164, 14.006377], [2.047159, 0.931087, 13.394127], [4.10083, 2.707846, 12.372194], [4.102263, 0.012988, 11.399989], [2.05052, 1.821891, 10.520279], [4.103576, 3.630794, 9.64057], [4.10501, 0.935936, 8.668365], [6.158681, 2.712695, 7.646432], [2.053241, -0.052382, 7.034182], [4.11099, 1.754525, 5.726555], [6.141424, 3.666987, 16.627989], [-0.015197, 5.492405, 17.234686], [6.140638, 7.270412, 18.264628], [6.138968, 4.563715, 19.234458], [-0.018587, 6.374743, 20.091038], [-0.018984, 3.619369, 21.029287], [4.119626, 6.447651, 0.949521], [6.171671, 8.258678, 1.806101], [6.170001, 5.551982, 2.775931], [4.116237, 7.329989, 3.805873], [4.116815, 4.566101, 4.41257], [6.14725, 6.478562, 15.314004], [-0.004602, 8.28547, 14.006377], [4.099559, 5.520393, 13.394127], [6.15323, 7.297152, 12.372194], [6.154663, 4.602294, 11.399989], [4.10292, 6.411197, 10.520279], [6.155976, 8.2201, 9.64057], [6.15741, 5.525242, 8.668365], [0.001481, 7.302001, 7.646432], [4.105641, 4.536924, 7.034182], [6.16339, 6.343831, 5.726555], [-0.015776, 8.256293, 16.627989], [2.037203, 0.903099, 17.234686], [-0.016562, 2.681106, 18.264628], [-0.018232, -0.025591, 19.234458], [2.033813, 1.785437, 20.091038], [2.033416, -0.969937, 21.029287], [6.172026, 1.858345, 0.949521], [0.014471, 3.669373, 1.806101], [0.012801, 0.962676, 2.775931], [6.168637, 2.740683, 3.805873], [6.169215, -0.023205, 4.41257], [-0.00995, 1.889257, 15.314004], [2.047798, 3.696164, 14.006377], [6.151959, 0.931087, 13.394127], [-0.00397, 2.707846, 12.372194], [-0.002537, 0.012988, 11.399989], [6.15532, 1.821891, 10.520279], [-0.001224, 3.630794, 9.64057], [0.00021, 0.935936, 8.668365], [2.053881, 2.712695, 7.646432], [6.158041, -0.052382, 7.034182], [0.00619, 1.754525, 5.726555], [2.036624, 3.666987, 16.627989], [4.089603, 5.492405, 17.234686], [2.035838, 7.270412, 18.264628], [2.034168, 4.563715, 19.234458], [4.086213, 6.374743, 20.091038], [4.085816, 3.619369, 21.029287], [0.014826, 6.447651, 0.949521], [2.066871, 8.258678, 1.806101], [2.065201, 5.551982, 2.775931], [0.011437, 7.329989, 3.805873], [0.012015, 4.566101, 4.41257], [2.04245, 6.478562, 15.314004], [4.100198, 8.28547, 14.006377], [-0.005241, 5.520393, 13.394127], [2.04843, 7.297152, 12.372194], [2.049863, 4.602294, 11.399989], [-0.00188, 6.411197, 10.520279], [2.051176, 8.2201, 9.64057], [2.05261, 5.525242, 8.668365], [4.106281, 7.302001, 7.646432], [0.000841, 4.536924, 7.034182], [2.05859, 6.343831, 5.726555]]}, "relaxed_by_dft_angstrom": {"symbols": ["Ag", "Ag", "Ag", "Ag", "Ag", "Ag", "Ag", "Ag", "Ag", "Ag", "Ag", "Ag", "Ag", "Ag", "Ag", "Ag", "Ag", "Ag", "Ag", "Ag", "Ag", "Ag", "Ag", "Ag", "Ag", "Ag", "Ag", "Ag", "Ag", "Ag", "Ag", "Ag", "Ag", "Ag", "Ag", "Ag", "Ag", "Ag", "Ag", "Ag", "Ag", "Ag", "Ag", "Ag", "Ag", "Ag", "Ag", "Ag", "Ag", "Ag", "Ag", "Ag", "Ag", "Ag", "Ag", "Ag", "Ag", "Ag", "Ag", "Ag", "Ag", "Ag", "Ag", "Ag", "Ag", "Ag", "Ag", "Ag", "Ag", "Ag", "Ag", "Ag", "Ag", "Ag", "Ag", "Ag", "Ag", "Ag", "Ag", "Ag", "Ag", "Ag", "Ag", "Ag", "Ag", "Ag", "Ag", "Ag"], "cell": [[8.2096, 0.0, 0.0], [0.0, 9.178612, 0.0], [-2.086607, -0.99435, 21.018016]], "positions": [[4.089024, 8.256293, 16.627989], [6.142003, 0.903099, 17.234686], [4.088238, 2.681106, 18.264628], [4.086568, -0.025591, 19.234458], [6.138613, 1.785437, 20.091038], [6.138216, -0.969937, 21.029287], [2.067226, 1.858345, 0.949521], [4.119271, 3.669373, 1.806101], [4.117601, 0.962676, 2.775931], [2.063837, 2.740683, 3.805873], [2.064415, -0.023205, 4.41257], [4.09485, 1.889257, 15.314004], [6.152598, 3.696164, 14.006377], [2.047159, 0.931087, 13.394127], [4.10083, 2.707846, 12.372194], [4.102263, 0.012988, 11.399989], [2.05052, 1.821891, 10.520279], [4.103576, 3.630794, 9.64057], [4.10501, 0.935936, 8.668365], [6.158681, 2.712695, 7.646432], [2.053241, -0.052382, 7.034182], [4.11099, 1.754525, 5.726555], [6.141424, 3.666987, 16.627989], [-0.015197, 5.492405, 17.234686], [6.140638, 7.270412, 18.264628], [6.138968, 4.563715, 19.234458], [-0.018587, 6.374743, 20.091038], [-0.018984, 3.619369, 21.029287], [4.119626, 6.447651, 0.949521], [6.171671, 8.258679, 1.806101], [6.170001, 5.551982, 2.775931], [4.116237, 7.329989, 3.805873], [4.116815, 4.566101, 4.41257], [6.14725, 6.478563, 15.314004], [-0.004602, 8.28547, 14.006377], [4.099559, 5.520393, 13.394127], [6.15323, 7.297152, 12.372194], [6.154663, 4.602294, 11.399989], [4.10292, 6.411197, 10.520279], [6.155976, 8.2201, 9.64057], [6.15741, 5.525242, 8.668365], [0.001481, 7.302001, 7.646432], [4.105641, 4.536924, 7.034182], [6.16339, 6.343831, 5.726555], [-0.015776, 8.256293, 16.627989], [2.037203, 0.903099, 17.234686], [-0.016562, 2.681106, 18.264628], [-0.018232, -0.025591, 19.234458], [2.033813, 1.785437, 20.091038], [2.033416, -0.969937, 21.029287], [6.172026, 1.858345, 0.949521], [0.014471, 3.669373, 1.806101], [0.012801, 0.962676, 2.775931], [6.168637, 2.740683, 3.805873], [6.169215, -0.023205, 4.41257], [-0.00995, 1.889257, 15.314004], [2.047798, 3.696164, 14.006377], [6.151959, 0.931087, 13.394127], [-0.00397, 2.707846, 12.372194], [-0.002537, 0.012988, 11.399989], [6.15532, 1.821891, 10.520279], [-0.001224, 3.630794, 9.64057], [0.00021, 0.935936, 8.668365], [2.053881, 2.712695, 7.646432], [6.158041, -0.052382, 7.034182], [0.00619, 1.754525, 5.726555], [2.036624, 3.666987, 16.627989], [4.089603, 5.492405, 17.234686], [2.035838, 7.270412, 18.264628], [2.034168, 4.563715, 19.234458], [4.086213, 6.374743, 20.091038], [4.085816, 3.619369, 21.029287], [0.014826, 6.447651, 0.949521], [2.066871, 8.258679, 1.806101], [2.065201, 5.551982, 2.775931], [0.011437, 7.329989, 3.805873], [0.012015, 4.566101, 4.41257], [2.04245, 6.478563, 15.314004], [4.100198, 8.28547, 14.006377], [-0.005241, 5.520393, 13.394127], [2.04843, 7.297152, 12.372194], [2.049863, 4.602294, 11.399989], [-0.00188, 6.411197, 10.520279], [2.051176, 8.2201, 9.64057], [2.05261, 5.525242, 8.668365], [4.106281, 7.302001, 7.646432], [0.000841, 4.536924, 7.034182], [2.05859, 6.343831, 5.726555]]}}, {"cell": "Σ5(210) tilt boundary with one As", "site": "in place of one Ag, 0.1 Å from site 1, with like sites only 2.62 Å apart, 10 neighbours at 2.55–3.25 Å and the next at 3.91", "energy_from_the_grain_eV": -0.535, "k_mesh": [4, 4, 2], "energy_eV": -666402.067695418, "stress_GPa": [[1.1845, 0.0015, -0.0468], [0.0015, 1.2002, -0.0618], [-0.0468, -0.0618, 0.0876]], "total_site_moment_bohr_magnetons": 0.0, "start_made_by": "relaxation in the learned potential PET-OMat", "start_angstrom": {"symbols": ["Ag", "Ag", "Ag", "Ag", "Ag", "Ag", "Ag", "Ag", "Ag", "Ag", "Ag", "Ag", "Ag", "Ag", "Ag", "Ag", "Ag", "Ag", "Ag", "Ag", "Ag", "Ag", "Ag", "Ag", "Ag", "Ag", "Ag", "Ag", "Ag", "Ag", "Ag", "Ag", "Ag", "Ag", "Ag", "Ag", "Ag", "Ag", "Ag", "Ag", "Ag", "Ag", "Ag", "Ag", "Ag", "Ag", "Ag", "Ag", "Ag", "Ag", "Ag", "Ag", "Ag", "Ag", "Ag", "Ag", "Ag", "Ag", "Ag", "Ag", "Ag", "Ag", "Ag", "Ag", "Ag", "Ag", "Ag", "Ag", "Ag", "Ag", "Ag", "Ag", "Ag", "Ag", "Ag", "Ag", "Ag", "Ag", "As", "Ag", "Ag", "Ag", "Ag", "Ag", "Ag", "Ag", "Ag", "Ag"], "cell": [[8.2096, 0.0, 0.0], [0.0, 9.178612, 0.0], [-2.086607, -0.99435, 21.018016]], "positions": [[4.087684, 8.274063, 16.475789], [6.137147, 0.909128, 17.232422], [4.089082, 2.698492, 18.273824], [4.088225, -0.03461, 19.161381], [6.13218, 1.789305, 20.091482], [6.130395, -0.962178, 21.0191], [2.067797, 1.865746, 0.945192], [4.121707, 3.675633, 1.808493], [4.120744, 0.967846, 2.773963], [2.065627, 2.744196, 3.801484], [2.065318, -0.015114, 4.414156], [4.09347, 2.021882, 15.357843], [6.171484, 3.684756, 14.01601], [2.079834, 0.915628, 13.447856], [4.100494, 2.743161, 12.378852], [4.101834, 0.036916, 11.394338], [2.044905, 1.825839, 10.529258], [4.102767, 3.629086, 9.647794], [4.103572, 0.93777, 8.683231], [6.156432, 2.720067, 7.652061], [2.053672, -0.044623, 7.036944], [4.111648, 1.757882, 5.73438], [6.159707, 3.675614, 16.642667], [-0.015118, 5.494899, 17.309097], [6.108223, 7.284824, 18.245426], [6.136878, 4.578383, 19.248537], [-0.01744, 6.394978, 20.097539], [-0.018382, 3.629627, 21.034688], [4.120163, 6.458792, 0.95797], [6.172393, 8.265955, 1.809401], [6.171616, 5.557884, 2.785636], [4.116893, 7.335368, 3.812949], [4.116923, 4.567973, 4.420561], [6.24441, 6.392094, 15.35494], [-0.005705, 8.279312, 14.018319], [4.100211, 5.517205, 13.469154], [6.142142, 7.293282, 12.393403], [6.15522, 4.597868, 11.411849], [4.101645, 6.405504, 10.524644], [6.158572, 8.219513, 9.643157], [6.160746, 5.528639, 8.688002], [0.000227, 7.30767, 7.651178], [4.103153, 4.546031, 7.045807], [6.160838, 6.346045, 5.736825], [-0.015478, 8.256327, 16.643723], [2.040937, 0.908934, 17.2353], [-0.016685, 2.677603, 18.284977], [-0.017509, -0.023437, 19.23884], [2.042545, 1.788813, 20.090689], [2.042749, -0.96137, 21.020075], [6.17277, 1.858368, 0.927215], [0.013583, 3.676015, 1.80953], [0.01205, 0.967645, 2.772906], [6.169098, 2.744865, 3.797791], [6.171454, -0.017004, 4.415453], [-0.009667, 1.868014, 15.322634], [2.027781, 3.686683, 14.01619], [6.119403, 0.915658, 13.44764], [-0.003674, 2.658555, 12.393124], [-0.002824, 0.003942, 11.408127], [6.160091, 1.825839, 10.529302], [-0.001719, 3.631526, 9.653417], [-0.000899, 0.939155, 8.673297], [2.052871, 2.719431, 7.651274], [6.154231, -0.044945, 7.037901], [0.00535, 1.762354, 5.730115], [2.018633, 3.673718, 16.643004], [4.088516, 5.501658, 17.219619], [2.06868, 7.285144, 18.247064], [2.037885, 4.577444, 19.247417], [4.086994, 6.382065, 20.094111], [4.086507, 3.627893, 21.037009], [0.015537, 6.459002, 0.958901], [2.06708, 8.270411, 1.807152], [2.066346, 5.559757, 2.781344], [0.01317, 7.333903, 3.817057], [0.014911, 4.567174, 4.421456], [1.94111, 6.388177, 15.356697], [4.101502, 8.263744, 13.935701], [-0.006855, 5.510298, 13.358156], [2.059386, 7.292417, 12.39571], [2.04806, 4.598282, 11.411251], [-0.001996, 6.421576, 10.551969], [2.047219, 8.220229, 9.643058], [2.046521, 5.529443, 8.687194], [4.104635, 7.306384, 7.656858], [-0.001563, 4.545228, 7.046105], [2.060173, 6.346034, 5.735899]]}, "relaxed_by_dft_angstrom": {"symbols": ["Ag", "Ag", "Ag", "Ag", "Ag", "Ag", "Ag", "Ag", "Ag", "Ag", "Ag", "Ag", "Ag", "Ag", "Ag", "Ag", "Ag", "Ag", "Ag", "Ag", "Ag", "Ag", "Ag", "Ag", "Ag", "Ag", "Ag", "Ag", "Ag", "Ag", "Ag", "Ag", "Ag", "Ag", "Ag", "Ag", "Ag", "Ag", "Ag", "Ag", "Ag", "Ag", "Ag", "Ag", "Ag", "Ag", "Ag", "Ag", "Ag", "Ag", "Ag", "Ag", "Ag", "Ag", "Ag", "Ag", "Ag", "Ag", "Ag", "Ag", "Ag", "Ag", "Ag", "Ag", "Ag", "Ag", "Ag", "Ag", "Ag", "Ag", "Ag", "Ag", "Ag", "Ag", "Ag", "Ag", "Ag", "Ag", "As", "Ag", "Ag", "Ag", "Ag", "Ag", "Ag", "Ag", "Ag", "Ag"], "cell": [[8.2096, 0.0, 0.0], [0.0, 9.178612, 0.0], [-2.086607, -0.99435, 21.018016]], "positions": [[4.08875, 8.264668, 16.490217], [6.137906, 0.906368, 17.231507], [4.088673, 2.696441, 18.274545], [4.086699, -0.039568, 19.167244], [6.131934, 1.782449, 20.088985], [6.130717, -0.961388, 21.027007], [2.067724, 1.866784, 0.949215], [4.122017, 3.678265, 1.807601], [4.120366, 0.973061, 2.777494], [2.065888, 2.752787, 3.806214], [2.067488, -0.008996, 4.417977], [4.095151, 2.015774, 15.360361], [6.168384, 3.686504, 14.015502], [2.084596, 0.911034, 13.458181], [4.101314, 2.753651, 12.373521], [4.101199, 0.035796, 11.399192], [2.048375, 1.821658, 10.533484], [4.101311, 3.626437, 9.642825], [4.103387, 0.93302, 8.679365], [6.153075, 2.720989, 7.652359], [2.047377, -0.043748, 7.034875], [4.11474, 1.77327, 5.733304], [6.154987, 3.672555, 16.638312], [-0.015129, 5.488978, 17.298526], [6.108531, 7.282544, 18.24712], [6.140084, 4.572801, 19.250012], [-0.016584, 6.391635, 20.097119], [-0.018012, 3.624845, 21.037082], [4.118188, 6.459109, 0.966024], [6.170988, 8.269861, 1.811344], [6.171544, 5.563504, 2.78808], [4.118763, 7.344594, 3.820824], [4.118158, 4.571795, 4.421718], [6.244968, 6.372966, 15.349754], [-0.004298, 8.273731, 14.017481], [4.098345, 5.512011, 13.459119], [6.133773, 7.294281, 12.390352], [6.15546, 4.602451, 11.407809], [4.10338, 6.397052, 10.504403], [6.151268, 8.218099, 9.646771], [6.163124, 5.528299, 8.678558], [-0.001484, 7.308799, 7.645018], [4.105327, 4.554428, 7.041125], [6.161397, 6.367004, 5.732878], [-0.015862, 8.250233, 16.637786], [2.041763, 0.903986, 17.228391], [-0.016448, 2.675611, 18.278253], [-0.016622, -0.030985, 19.238081], [2.041862, 1.783087, 20.086367], [2.041943, -0.961806, 21.025984], [6.172383, 1.859258, 0.930447], [0.012372, 3.678336, 1.809745], [0.011874, 0.972975, 2.779672], [6.168682, 2.751519, 3.801699], [6.168055, -0.009266, 4.418224], [-0.008414, 1.862601, 15.322072], [2.031026, 3.687023, 14.012362], [6.114372, 0.910025, 13.45952], [-0.005057, 2.652986, 12.397157], [-0.003142, -0.000352, 11.410112], [6.155476, 1.820225, 10.534361], [-0.001827, 3.625066, 9.65787], [-0.001047, 0.936193, 8.675544], [2.056482, 2.721858, 7.644379], [6.160517, -0.042897, 7.03429], [0.004975, 1.775439, 5.726249], [2.024225, 3.67014, 16.6352], [4.089023, 5.491863, 17.234313], [2.067762, 7.283419, 18.247792], [2.035145, 4.573255, 19.24808], [4.086614, 6.378962, 20.100928], [4.086608, 3.628065, 21.035644], [0.017088, 6.459835, 0.964961], [2.067864, 8.272992, 1.808104], [2.065932, 5.56553, 2.786723], [0.011021, 7.347002, 3.827611], [0.014365, 4.574852, 4.424324], [1.942384, 6.374556, 15.352826], [4.099773, 8.263829, 13.944442], [-0.005433, 5.510457, 13.356755], [2.067876, 7.293851, 12.391934], [2.046787, 4.603923, 11.405433], [-0.003566, 6.423517, 10.549106], [2.054252, 8.216438, 9.64712], [2.04381, 5.527374, 8.67652], [4.105388, 7.314124, 7.637812], [-0.002633, 4.541689, 7.043228], [2.060744, 6.367896, 5.73203]]}}, {"cell": "Σ5(210) tilt boundary with one As", "site": "interstitial, 11 neighbours at 2.56–3.45 Å and the next at 4.09", "energy_from_the_grain_eV": -0.319, "k_mesh": [4, 4, 2], "energy_eV": -674005.7405519852, "stress_GPa": [[0.266, -0.0014, -0.0565], [-0.0014, 0.1775, -0.038], [-0.0565, -0.038, -1.1972]], "total_site_moment_bohr_magnetons": 0.0, "start_made_by": "relaxation in the learned potential PET-OMat", "start_angstrom": {"symbols": ["Ag", "Ag", "Ag", "Ag", "Ag", "Ag", "Ag", "Ag", "Ag", "Ag", "Ag", "Ag", "Ag", "Ag", "Ag", "Ag", "Ag", "Ag", "Ag", "Ag", "Ag", "Ag", "Ag", "Ag", "Ag", "Ag", "Ag", "Ag", "Ag", "Ag", "Ag", "Ag", "Ag", "Ag", "Ag", "Ag", "Ag", "Ag", "Ag", "Ag", "Ag", "Ag", "Ag", "Ag", "Ag", "Ag", "Ag", "Ag", "Ag", "Ag", "Ag", "Ag", "Ag", "Ag", "Ag", "Ag", "Ag", "Ag", "Ag", "Ag", "Ag", "Ag", "Ag", "Ag", "Ag", "Ag", "Ag", "Ag", "Ag", "Ag", "Ag", "Ag", "Ag", "Ag", "Ag", "Ag", "Ag", "Ag", "Ag", "Ag", "Ag", "Ag", "Ag", "Ag", "Ag", "Ag", "Ag", "Ag", "As"], "cell": [[8.2096, 0.0, 0.0], [0.0, 9.178612, 0.0], [-2.086607, -0.99435, 21.018016]], "positions": [[4.08132, 8.21772, 16.623116], [6.133513, 0.869328, 17.208011], [4.083598, 2.656507, 18.264017], [4.079783, -0.048645, 19.195834], [6.135167, 1.769629, 20.049339], [6.13283, -0.986683, 20.982369], [2.059727, 1.856465, 0.889761], [4.081962, 3.685608, 1.748997], [4.088971, 0.947656, 2.710504], [2.055807, 2.727278, 3.7339], [2.057404, -0.003535, 4.406552], [4.085008, 1.871354, 15.339318], [6.145899, 3.683871, 14.020934], [2.039705, 0.909433, 13.45177], [4.085721, 2.690014, 12.431756], [4.090341, -0.001637, 11.448891], [2.042367, 1.812216, 10.602835], [4.061484, 3.639399, 9.716612], [4.071838, 0.913252, 8.743228], [6.147525, 2.662961, 7.995029], [2.04453, -0.04013, 7.043693], [4.034202, 1.681611, 5.74025], [6.128171, 3.6381, 16.632437], [-0.024223, 5.455942, 17.22678], [6.133732, 7.238195, 18.24803], [6.121785, 4.549864, 19.225231], [-0.026188, 6.356863, 20.072431], [-0.027146, 3.623725, 20.979422], [4.120051, 6.455525, 0.932433], [6.163425, 8.276698, 1.788322], [6.163403, 5.576504, 2.748002], [4.105104, 7.381591, 3.75204], [3.996954, 4.633009, 4.374872], [6.140595, 6.454031, 15.320284], [-0.009744, 8.257908, 14.025731], [4.096426, 5.502574, 13.416599], [6.147388, 7.284802, 12.393893], [6.146529, 4.588302, 11.421502], [4.107485, 6.415302, 10.549419], [6.148221, 8.234953, 9.665334], [6.147854, 5.544722, 8.703109], [-0.00621, 7.347957, 7.703727], [3.970641, 4.589709, 7.086991], [6.155928, 6.607143, 5.72138], [-0.024479, 8.218801, 16.630534], [2.029528, 0.867054, 17.213721], [-0.027683, 2.657405, 18.249237], [-0.025376, -0.04619, 19.207672], [2.023007, 1.771007, 20.048165], [2.023829, -0.986699, 20.981934], [6.163936, 1.836084, 0.8529], [0.036359, 3.685505, 1.749885], [0.026813, 0.946176, 2.710288], [6.164304, 2.696543, 3.485319], [6.160913, 0.023829, 4.404069], [-0.016074, 1.873102, 15.335968], [2.039809, 3.685658, 14.044176], [6.143894, 0.908164, 13.459721], [-0.003544, 2.690093, 12.430318], [-0.006154, -0.002648, 11.451236], [6.147346, 1.793941, 10.642666], [0.024484, 3.639817, 9.715907], [0.015244, 0.91387, 8.743167], [2.043279, 2.68638, 7.739587], [6.148952, -0.002416, 7.053242], [0.065663, 1.680981, 5.734699], [2.033047, 3.635815, 16.650032], [4.081918, 5.462052, 17.22403], [2.027453, 7.237213, 18.246962], [2.037252, 4.552057, 19.23208], [4.079556, 6.363094, 20.076196], [4.078896, 3.606643, 21.019359], [-0.001801, 6.455459, 0.930435], [2.058816, 8.275728, 1.76881], [2.056188, 5.591536, 2.711988], [0.007824, 7.381739, 3.753141], [0.114652, 4.631344, 4.37757], [2.03305, 6.450442, 15.319623], [4.090435, 8.256623, 14.019709], [-0.017067, 5.503052, 13.41543], [2.039843, 7.282986, 12.39271], [2.042411, 4.609908, 11.463998], [-0.021541, 6.414267, 10.547536], [2.043046, 8.233637, 9.682837], [2.045829, 5.564796, 8.752232], [4.096536, 7.345939, 7.701811], [0.119035, 4.594687, 7.089061], [2.050649, 6.435188, 5.730664], [6.155503, 3.875759, 5.745528]]}, "relaxed_by_dft_angstrom": {"symbols": ["Ag", "Ag", "Ag", "Ag", "Ag", "Ag", "Ag", "Ag", "Ag", "Ag", "Ag", "Ag", "Ag", "Ag", "Ag", "Ag", "Ag", "Ag", "Ag", "Ag", "Ag", "Ag", "Ag", "Ag", "Ag", "Ag", "Ag", "Ag", "Ag", "Ag", "Ag", "Ag", "Ag", "Ag", "Ag", "Ag", "Ag", "Ag", "Ag", "Ag", "Ag", "Ag", "Ag", "Ag", "Ag", "Ag", "Ag", "Ag", "Ag", "Ag", "Ag", "Ag", "Ag", "Ag", "Ag", "Ag", "Ag", "Ag", "Ag", "Ag", "Ag", "Ag", "Ag", "Ag", "Ag", "Ag", "Ag", "Ag", "Ag", "Ag", "Ag", "Ag", "Ag", "Ag", "Ag", "Ag", "Ag", "Ag", "Ag", "Ag", "Ag", "Ag", "Ag", "Ag", "Ag", "Ag", "Ag", "Ag", "As"], "cell": [[8.2096, 0.0, 0.0], [0.0, 9.178612, 0.0], [-2.086607, -0.99435, 21.018016]], "positions": [[4.083889, 8.210629, 16.622692], [6.132943, 0.863096, 17.191703], [4.084365, 2.650504, 18.255608], [4.079916, -0.049761, 19.194354], [6.136652, 1.769284, 20.044543], [6.1321, -0.985135, 20.982193], [2.058802, 1.860619, 0.891546], [4.087946, 3.689352, 1.750832], [4.088874, 0.950013, 2.710909], [2.056381, 2.73169, 3.741517], [2.05716, 0.000186, 4.410603], [4.083654, 1.864998, 15.339984], [6.143984, 3.678328, 14.02479], [2.039587, 0.903617, 13.466062], [4.083987, 2.690621, 12.435836], [4.091749, -0.000606, 11.450744], [2.043372, 1.817263, 10.607974], [4.067391, 3.642473, 9.7153], [4.071871, 0.914503, 8.744611], [6.149838, 2.659156, 8.002621], [2.04493, -0.037595, 7.04068], [4.045637, 1.695212, 5.743223], [6.130124, 3.637095, 16.63012], [-0.023953, 5.44938, 17.216921], [6.132961, 7.232113, 18.245365], [6.122128, 4.546975, 19.225371], [-0.026187, 6.357731, 20.068622], [-0.027223, 3.622427, 20.97965], [4.119009, 6.457327, 0.929859], [6.163013, 8.278446, 1.78568], [6.162967, 5.581638, 2.747902], [4.104396, 7.383417, 3.754746], [3.994499, 4.637968, 4.375512], [6.139919, 6.442485, 15.319533], [-0.009177, 8.248975, 14.028375], [4.098288, 5.496826, 13.424282], [6.145867, 7.28321, 12.39418], [6.14535, 4.591223, 11.420928], [4.106143, 6.418946, 10.550655], [6.148734, 8.233854, 9.668562], [6.147917, 5.545361, 8.699128], [-0.006763, 7.348422, 7.698501], [3.957718, 4.593288, 7.084657], [6.15452, 6.628187, 5.72402], [-0.026652, 8.213365, 16.628065], [2.030285, 0.857011, 17.198318], [-0.029114, 2.651153, 18.242057], [-0.026998, -0.047626, 19.205611], [2.021648, 1.770872, 20.041172], [2.024216, -0.98357, 20.979152], [6.164936, 1.839958, 0.849486], [0.029313, 3.689718, 1.750481], [0.025662, 0.948196, 2.714138], [6.16335, 2.693865, 3.4855], [6.158937, 0.022126, 4.40644], [-0.015851, 1.866604, 15.337357], [2.042739, 3.683287, 14.046112], [6.144358, 0.900856, 13.472847], [-0.001929, 2.691133, 12.435573], [-0.007411, -0.000877, 11.453661], [6.146506, 1.796108, 10.65349], [0.019276, 3.642896, 9.715036], [0.015974, 0.913163, 8.747631], [2.043877, 2.68372, 7.738577], [6.149936, -0.003266, 7.052703], [0.055263, 1.692131, 5.736393], [2.03172, 3.628959, 16.645957], [4.081839, 5.453096, 17.212948], [2.027139, 7.232141, 18.240644], [2.035388, 4.550928, 19.228961], [4.0792, 6.361882, 20.075299], [4.078335, 3.60563, 21.012303], [-0.002371, 6.45784, 0.929107], [2.059095, 8.280141, 1.767833], [2.055967, 5.594343, 2.711423], [0.006845, 7.382995, 3.760838], [0.117684, 4.635627, 4.377335], [2.033103, 6.441543, 15.319475], [4.091752, 8.251429, 14.024637], [-0.017306, 5.494232, 13.421833], [2.041757, 7.282849, 12.395901], [2.044183, 4.611199, 11.461215], [-0.020016, 6.418719, 10.550933], [2.042638, 8.237722, 9.685578], [2.045598, 5.568669, 8.757317], [4.097523, 7.346991, 7.695497], [0.133351, 4.59743, 7.085239], [2.051813, 6.453637, 5.729288], [6.155624, 3.880946, 5.750587]]}}, {"cell": "Σ5(210) tilt boundary with one As", "site": "in place of one Ag, 0.4 Å from site 2, 12 neighbours at 2.73–3.44 Å and the next at 3.86", "energy_from_the_grain_eV": -0.071, "k_mesh": [4, 4, 2], "energy_eV": -666401.6053173752, "stress_GPa": [[1.1393, 0.0023, -0.0347], [0.0023, 1.1743, -0.0606], [-0.0347, -0.0606, -0.1586]], "total_site_moment_bohr_magnetons": 0.0, "start_made_by": "relaxation in the learned potential PET-OMat", "start_angstrom": {"symbols": ["Ag", "Ag", "Ag", "Ag", "Ag", "Ag", "Ag", "Ag", "Ag", "Ag", "Ag", "Ag", "Ag", "Ag", "Ag", "Ag", "Ag", "Ag", "Ag", "Ag", "Ag", "Ag", "Ag", "Ag", "Ag", "Ag", "Ag", "Ag", "Ag", "Ag", "Ag", "Ag", "Ag", "Ag", "Ag", "Ag", "Ag", "Ag", "Ag", "Ag", "Ag", "Ag", "Ag", "Ag", "Ag", "Ag", "Ag", "Ag", "Ag", "Ag", "Ag", "Ag", "Ag", "Ag", "Ag", "Ag", "Ag", "As", "Ag", "Ag", "Ag", "Ag", "Ag", "Ag", "Ag", "Ag", "Ag", "Ag", "Ag", "Ag", "Ag", "Ag", "Ag", "Ag", "Ag", "Ag", "Ag", "Ag", "Ag", "Ag", "Ag", "Ag", "Ag", "Ag", "Ag", "Ag", "Ag", "Ag"], "cell": [[8.2096, 0.0, 0.0], [0.0, 9.178612, 0.0], [-2.086607, -0.99435, 21.018016]], "positions": [[4.083585, 8.244453, 16.616378], [6.142836, 0.891257, 17.249772], [4.089722, 2.691852, 18.293485], [4.09068, -0.028307, 19.227735], [6.140374, 1.784412, 20.095733], [6.139314, -0.97105, 21.025096], [2.066906, 1.858016, 0.948111], [4.120411, 3.671844, 1.815808], [4.118278, 0.9632, 2.772247], [2.065508, 2.74367, 3.803625], [2.065931, -0.019236, 4.408609], [4.031304, 1.912915, 15.387178], [6.152892, 3.758241, 14.009767], [2.045794, 0.924976, 13.383363], [4.117966, 2.698089, 12.3699], [4.098492, 0.003292, 11.360212], [2.049976, 1.820588, 10.52921], [4.098187, 3.62473, 9.644923], [4.104362, 0.938904, 8.660347], [6.156715, 2.714063, 7.640327], [2.051382, -0.049553, 7.029275], [4.110651, 1.754608, 5.724443], [6.13989, 3.663206, 16.645216], [-0.007364, 5.484149, 17.220601], [6.142329, 7.263063, 18.257125], [6.140749, 4.567986, 19.246473], [-0.017679, 6.375919, 20.090692], [-0.017057, 3.624095, 21.04409], [4.120588, 6.452723, 0.957922], [6.171778, 8.261312, 1.803521], [6.171689, 5.557501, 2.783291], [4.117616, 7.333181, 3.812856], [4.119975, 4.568491, 4.41941], [6.144426, 6.425868, 15.31926], [-0.077035, 8.332601, 13.981419], [4.080419, 5.546753, 13.393884], [6.152655, 7.257904, 12.331003], [6.153789, 4.596132, 11.38198], [4.088177, 6.406677, 10.521727], [6.154777, 8.207441, 9.620692], [6.155959, 5.520881, 8.663441], [0.002374, 7.29894, 7.638193], [4.097436, 4.534501, 7.040027], [6.163801, 6.341329, 5.729775], [-0.009095, 8.243627, 16.61528], [2.036699, 0.894033, 17.280928], [-0.016466, 2.693544, 18.292363], [-0.019048, -0.02824, 19.227184], [2.035118, 1.786688, 20.10953], [2.034862, -0.969327, 21.021817], [6.174291, 1.857213, 0.948701], [0.015468, 3.67139, 1.809443], [0.014757, 0.964122, 2.773743], [6.169458, 2.743307, 3.802819], [6.171221, -0.019213, 4.406557], [0.050934, 1.915801, 15.385606], [2.046273, 3.691309, 14.012104], [6.148834, 1.031466, 13.816021], [-0.022466, 2.697007, 12.369152], [0.00024, 0.003382, 11.358772], [6.154069, 1.812475, 10.516622], [0.001869, 3.625087, 9.64475], [-0.002326, 0.939612, 8.660056], [2.05199, 2.710595, 7.648882], [6.155719, -0.052343, 7.0261], [0.00717, 1.756325, 5.724712], [2.03915, 3.658661, 16.639248], [4.081792, 5.486201, 17.223768], [2.036542, 7.261849, 18.260508], [2.035039, 4.570526, 19.244138], [4.088462, 6.375424, 20.090612], [4.085854, 3.623706, 21.044021], [0.015876, 6.451883, 0.955088], [2.068467, 8.26159, 1.803579], [2.066744, 5.556894, 2.783543], [0.012699, 7.332751, 3.809134], [0.012521, 4.566494, 4.415459], [2.042971, 6.538264, 15.291865], [4.169475, 8.329501, 13.982935], [0.012283, 5.548909, 13.396478], [2.047435, 7.330377, 12.398073], [2.04866, 4.599532, 11.415211], [0.010811, 6.407456, 10.523134], [2.050849, 8.210596, 9.625592], [2.050394, 5.518604, 8.677123], [4.101804, 7.298509, 7.637623], [0.002963, 4.53402, 7.037456], [2.057306, 6.340108, 5.726002]]}, "relaxed_by_dft_angstrom": {"symbols": ["Ag", "Ag", "Ag", "Ag", "Ag", "Ag", "Ag", "Ag", "Ag", "Ag", "Ag", "Ag", "Ag", "Ag", "Ag", "Ag", "Ag", "Ag", "Ag", "Ag", "Ag", "Ag", "Ag", "Ag", "Ag", "Ag", "Ag", "Ag", "Ag", "Ag", "Ag", "Ag", "Ag", "Ag", "Ag", "Ag", "Ag", "Ag", "Ag", "Ag", "Ag", "Ag", "Ag", "Ag", "Ag", "Ag", "Ag", "Ag", "Ag", "Ag", "Ag", "Ag", "Ag", "Ag", "Ag", "Ag", "Ag", "As", "Ag", "Ag", "Ag", "Ag", "Ag", "Ag", "Ag", "Ag", "Ag", "Ag", "Ag", "Ag", "Ag", "Ag", "Ag", "Ag", "Ag", "Ag", "Ag", "Ag", "Ag", "Ag", "Ag", "Ag", "Ag", "Ag", "Ag", "Ag", "Ag", "Ag"], "cell": [[8.2096, 0.0, 0.0], [0.0, 9.178612, 0.0], [-2.086607, -0.99435, 21.018016]], "positions": [[4.083585, 8.244453, 16.616378], [6.142836, 0.891257, 17.249772], [4.089722, 2.691852, 18.293485], [4.09068, -0.028307, 19.227735], [6.140374, 1.784412, 20.095733], [6.139314, -0.97105, 21.025096], [2.066906, 1.858016, 0.948111], [4.120411, 3.671844, 1.815808], [4.118278, 0.9632, 2.772247], [2.065508, 2.74367, 3.803625], [2.065931, -0.019236, 4.408609], [4.031304, 1.912915, 15.387178], [6.152892, 3.758241, 14.009767], [2.045794, 0.924976, 13.383363], [4.117966, 2.698089, 12.3699], [4.098492, 0.003292, 11.360212], [2.049976, 1.820588, 10.52921], [4.098187, 3.62473, 9.644923], [4.104362, 0.938904, 8.660347], [6.156715, 2.714063, 7.640327], [2.051382, -0.049553, 7.029275], [4.110651, 1.754608, 5.724443], [6.13989, 3.663206, 16.645216], [-0.007364, 5.484149, 17.220601], [6.142329, 7.263063, 18.257125], [6.140749, 4.567986, 19.246473], [-0.017679, 6.375919, 20.090692], [-0.017057, 3.624095, 21.04409], [4.120588, 6.452723, 0.957922], [6.171778, 8.261312, 1.803521], [6.171689, 5.557501, 2.783291], [4.117616, 7.333181, 3.812856], [4.119975, 4.568491, 4.41941], [6.144426, 6.425868, 15.31926], [-0.077035, 8.332601, 13.981419], [4.080419, 5.546753, 13.393884], [6.152655, 7.257904, 12.331003], [6.153789, 4.596132, 11.38198], [4.088177, 6.406677, 10.521727], [6.154777, 8.207441, 9.620692], [6.155959, 5.520881, 8.663441], [0.002374, 7.29894, 7.638193], [4.097436, 4.534501, 7.040027], [6.163801, 6.341329, 5.729775], [-0.009095, 8.243627, 16.61528], [2.036699, 0.894033, 17.280928], [-0.016466, 2.693544, 18.292363], [-0.019048, -0.02824, 19.227184], [2.035118, 1.786688, 20.10953], [2.034862, -0.969327, 21.021817], [6.174291, 1.857213, 0.948701], [0.015468, 3.67139, 1.809443], [0.014757, 0.964122, 2.773743], [6.169458, 2.743307, 3.802819], [6.171221, -0.019213, 4.406557], [0.050934, 1.915801, 15.385606], [2.046273, 3.691309, 14.012104], [6.148834, 1.031466, 13.816021], [-0.022466, 2.697007, 12.369152], [0.00024, 0.003382, 11.358772], [6.154069, 1.812475, 10.516622], [0.001869, 3.625087, 9.64475], [-0.002326, 0.939612, 8.660056], [2.05199, 2.710595, 7.648882], [6.155719, -0.052343, 7.0261], [0.00717, 1.756325, 5.724712], [2.03915, 3.658661, 16.639248], [4.081792, 5.486201, 17.223768], [2.036542, 7.261849, 18.260508], [2.035039, 4.570526, 19.244138], [4.088462, 6.375424, 20.090612], [4.085854, 3.623706, 21.044021], [0.015876, 6.451883, 0.955088], [2.068467, 8.26159, 1.803579], [2.066744, 5.556894, 2.783543], [0.012699, 7.332751, 3.809134], [0.012521, 4.566494, 4.415459], [2.042971, 6.538264, 15.291865], [4.169475, 8.329501, 13.982935], [0.012283, 5.548909, 13.396478], [2.047435, 7.330377, 12.398073], [2.04866, 4.599532, 11.415211], [0.010811, 6.407456, 10.523134], [2.050849, 8.210596, 9.625592], [2.050394, 5.518604, 8.677123], [4.101804, 7.298509, 7.637623], [0.002963, 4.53402, 7.037456], [2.057306, 6.340108, 5.726002]]}}, {"cell": "clean Σ9(221) tilt boundary", "dft_version": "0.2.0", "k_mesh": [4, 4, 2], "energy_eV": -729973.9654584253, "stress_GPa": [[0.9094, 0.0, -0.0], [0.0, -0.1898, 0.0012], [-0.0, 0.0012, -0.1653]], "total_site_moment_bohr_magnetons": 0.0, "start_made_by": "relaxation in the learned potential PET-OMat", "start_angstrom": {"symbols": ["Ag", "Ag", "Ag", "Ag", "Ag", "Ag", "Ag", "Ag", "Ag", "Ag", "Ag", "Ag", "Ag", "Ag", "Ag", "Ag", "Ag", "Ag", "Ag", "Ag", "Ag", "Ag", "Ag", "Ag", "Ag", "Ag", "Ag", "Ag", "Ag", "Ag", "Ag", "Ag", "Ag", "Ag", "Ag", "Ag", "Ag", "Ag", "Ag", "Ag", "Ag", "Ag", "Ag", "Ag", "Ag", "Ag", "Ag", "Ag", "Ag", "Ag", "Ag", "Ag", "Ag", "Ag", "Ag", "Ag", "Ag", "Ag", "Ag", "Ag", "Ag", "Ag", "Ag", "Ag", "Ag", "Ag", "Ag", "Ag", "Ag", "Ag", "Ag", "Ag", "Ag", "Ag", "Ag", "Ag", "Ag", "Ag", "Ag", "Ag", "Ag", "Ag", "Ag", "Ag", "Ag", "Ag", "Ag", "Ag", "Ag", "Ag", "Ag", "Ag", "Ag", "Ag", "Ag", "Ag"], "cell": [[8.707596, 0.0, -0.0], [-0.0, 8.707596, -0.0], [0.0, -0.87076, 22.539511]], "positions": [[0.721107, 5.164327, 16.982692], [2.172373, 0.85327, 18.207372], [0.721107, 3.188183, 18.85959], [2.172373, 5.669962, 19.395938], [0.721107, -0.659623, 20.12996], [2.172373, 1.745143, 20.911504], [0.721107, 4.210205, 21.51801], [2.172373, 6.636723, 22.15543], [0.721107, 1.18628, 0.41057], [2.172373, 3.612797, 1.04799], [0.721107, 6.07786, 1.654497], [2.172373, 8.482626, 2.43604], [0.721107, 2.153041, 3.170062], [2.172373, 4.634819, 3.706411], [0.721107, 6.969732, 4.358628], [2.172373, 2.658675, 5.583309], [2.172373, 7.520952, 16.382705], [0.721107, 1.277627, 15.784224], [2.172373, 3.648886, 15.05628], [0.721107, 6.07953, 14.312937], [2.172373, -0.187838, 13.683051], [0.721107, 2.218915, 13.018023], [2.172373, 4.634779, 12.289835], [0.721107, 7.057175, 11.613167], [2.172373, 0.765828, 10.952833], [0.721107, 3.188224, 10.276165], [2.172373, 5.604088, 9.547977], [0.721107, 8.010841, 8.882949], [2.172373, 1.743473, 8.253064], [0.721107, 4.174116, 7.50972], [2.172373, 6.545376, 6.781776], [0.721107, 0.302051, 6.183296], [3.623639, 5.164327, 16.982692], [5.074905, 0.85327, 18.207372], [3.623639, 3.188183, 18.85959], [5.074905, 5.669962, 19.395938], [3.623639, -0.659623, 20.12996], [5.074905, 1.745143, 20.911504], [3.623639, 4.210205, 21.51801], [5.074905, 6.636723, 22.15543], [3.623639, 1.18628, 0.41057], [5.074905, 3.612797, 1.04799], [3.623639, 6.07786, 1.654497], [5.074905, 8.482626, 2.43604], [3.623639, 2.153041, 3.170062], [5.074905, 4.634819, 3.706411], [3.623639, 6.969732, 4.358628], [5.074905, 2.658675, 5.583309], [5.074905, 7.520952, 16.382705], [3.623639, 1.277627, 15.784224], [5.074905, 3.648886, 15.05628], [3.623639, 6.07953, 14.312937], [5.074905, -0.187838, 13.683051], [3.623639, 2.218915, 13.018023], [5.074905, 4.634779, 12.289835], [3.623639, 7.057175, 11.613167], [5.074905, 0.765828, 10.952833], [3.623639, 3.188224, 10.276165], [5.074905, 5.604088, 9.547977], [3.623639, 8.010841, 8.882949], [5.074905, 1.743473, 8.253064], [3.623639, 4.174116, 7.50972], [5.074905, 6.545376, 6.781776], [3.623639, 0.302051, 6.183296], [6.526171, 5.164327, 16.982692], [7.977437, 0.85327, 18.207372], [6.526171, 3.188183, 18.85959], [7.977437, 5.669962, 19.395938], [6.526171, -0.659623, 20.12996], [7.977437, 1.745143, 20.911504], [6.526171, 4.210205, 21.51801], [7.977437, 6.636723, 22.15543], [6.526171, 1.18628, 0.41057], [7.977437, 3.612797, 1.04799], [6.526171, 6.07786, 1.654497], [7.977437, 8.482626, 2.43604], [6.526171, 2.153041, 3.170062], [7.977437, 4.634819, 3.706411], [6.526171, 6.969732, 4.358628], [7.977437, 2.658675, 5.583309], [7.977437, 7.520952, 16.382705], [6.526171, 1.277627, 15.784224], [7.977437, 3.648886, 15.05628], [6.526171, 6.07953, 14.312937], [7.977437, -0.187838, 13.683051], [6.526171, 2.218915, 13.018023], [7.977437, 4.634779, 12.289835], [6.526171, 7.057175, 11.613167], [7.977437, 0.765828, 10.952833], [6.526171, 3.188224, 10.276165], [7.977437, 5.604088, 9.547977], [6.526171, 8.010841, 8.882949], [7.977437, 1.743473, 8.253064], [6.526171, 4.174116, 7.50972], [7.977437, 6.545376, 6.781776], [6.526171, 0.302051, 6.183296]]}, "relaxed_by_dft_angstrom": {"symbols": ["Ag", "Ag", "Ag", "Ag", "Ag", "Ag", "Ag", "Ag", "Ag", "Ag", "Ag", "Ag", "Ag", "Ag", "Ag", "Ag", "Ag", "Ag", "Ag", "Ag", "Ag", "Ag", "Ag", "Ag", "Ag", "Ag", "Ag", "Ag", "Ag", "Ag", "Ag", "Ag", "Ag", "Ag", "Ag", "Ag", "Ag", "Ag", "Ag", "Ag", "Ag", "Ag", "Ag", "Ag", "Ag", "Ag", "Ag", "Ag", "Ag", "Ag", "Ag", "Ag", "Ag", "Ag", "Ag", "Ag", "Ag", "Ag", "Ag", "Ag", "Ag", "Ag", "Ag", "Ag", "Ag", "Ag", "Ag", "Ag", "Ag", "Ag", "Ag", "Ag", "Ag", "Ag", "Ag", "Ag", "Ag", "Ag", "Ag", "Ag", "Ag", "Ag", "Ag", "Ag", "Ag", "Ag", "Ag", "Ag", "Ag", "Ag", "Ag", "Ag", "Ag", "Ag", "Ag", "Ag"], "cell": [[8.707596, 0.0, 0.0], [0.0, 8.707596, 0.0], [0.0, -0.87076, 22.539511]], "positions": [[0.721107, 5.164327, 16.982692], [2.172373, 0.85327, 18.207372], [0.721107, 3.188183, 18.85959], [2.172373, 5.669962, 19.395938], [0.721107, -0.659623, 20.12996], [2.172373, 1.745143, 20.911504], [0.721107, 4.210205, 21.51801], [2.172373, 6.636723, 22.15543], [0.721107, 1.18628, 0.41057], [2.172373, 3.612797, 1.04799], [0.721107, 6.07786, 1.654497], [2.172373, 8.482626, 2.43604], [0.721107, 2.153041, 3.170062], [2.172373, 4.634819, 3.706411], [0.721107, 6.969732, 4.358628], [2.172373, 2.658675, 5.583309], [2.172373, 7.520952, 16.382705], [0.721107, 1.277627, 15.784224], [2.172373, 3.648886, 15.05628], [0.721107, 6.07953, 14.312937], [2.172373, -0.187838, 13.683051], [0.721107, 2.218915, 13.018023], [2.172373, 4.634779, 12.289835], [0.721107, 7.057175, 11.613167], [2.172373, 0.765828, 10.952833], [0.721107, 3.188224, 10.276165], [2.172373, 5.604088, 9.547977], [0.721107, 8.010841, 8.882949], [2.172373, 1.743473, 8.253064], [0.721107, 4.174116, 7.50972], [2.172373, 6.545376, 6.781776], [0.721107, 0.302051, 6.183296], [3.623639, 5.164327, 16.982692], [5.074905, 0.85327, 18.207372], [3.623639, 3.188183, 18.85959], [5.074905, 5.669962, 19.395938], [3.623639, -0.659623, 20.12996], [5.074905, 1.745143, 20.911504], [3.623639, 4.210205, 21.51801], [5.074905, 6.636723, 22.15543], [3.623639, 1.18628, 0.41057], [5.074905, 3.612797, 1.04799], [3.623639, 6.07786, 1.654497], [5.074905, 8.482626, 2.43604], [3.623639, 2.153041, 3.170062], [5.074905, 4.634819, 3.706411], [3.623639, 6.969732, 4.358628], [5.074905, 2.658675, 5.583309], [5.074905, 7.520952, 16.382705], [3.623639, 1.277627, 15.784224], [5.074905, 3.648886, 15.05628], [3.623639, 6.07953, 14.312937], [5.074905, -0.187838, 13.683051], [3.623639, 2.218915, 13.018023], [5.074905, 4.634779, 12.289835], [3.623639, 7.057175, 11.613167], [5.074905, 0.765828, 10.952833], [3.623639, 3.188224, 10.276165], [5.074905, 5.604088, 9.547977], [3.623639, 8.010841, 8.882949], [5.074905, 1.743473, 8.253064], [3.623639, 4.174116, 7.50972], [5.074905, 6.545376, 6.781776], [3.623639, 0.302051, 6.183296], [6.526171, 5.164327, 16.982692], [7.977437, 0.85327, 18.207372], [6.526171, 3.188183, 18.85959], [7.977437, 5.669962, 19.395938], [6.526171, -0.659623, 20.12996], [7.977437, 1.745143, 20.911504], [6.526171, 4.210205, 21.51801], [7.977437, 6.636723, 22.15543], [6.526171, 1.18628, 0.41057], [7.977437, 3.612797, 1.04799], [6.526171, 6.07786, 1.654497], [7.977437, 8.482626, 2.43604], [6.526171, 2.153041, 3.170062], [7.977437, 4.634819, 3.706411], [6.526171, 6.969732, 4.358628], [7.977437, 2.658675, 5.583309], [7.977437, 7.520952, 16.382705], [6.526171, 1.277627, 15.784224], [7.977437, 3.648886, 15.05628], [6.526171, 6.07953, 14.312937], [7.977437, -0.187838, 13.683051], [6.526171, 2.218915, 13.018023], [7.977437, 4.634779, 12.289835], [6.526171, 7.057175, 11.613167], [7.977437, 0.765828, 10.952833], [6.526171, 3.188224, 10.276165], [7.977437, 5.604088, 9.547977], [6.526171, 8.010841, 8.882949], [7.977437, 1.743473, 8.253064], [6.526171, 4.174116, 7.50972], [7.977437, 6.545376, 6.781776], [6.526171, 0.302051, 6.183296]]}}, {"cell": "Σ9(221) tilt boundary with one As", "site": "in place of one Ag, 0.0 Å from site 1, with like sites only 2.90 Å apart, 10 neighbours at 2.67–2.94 Å and the next at 4.02", "energy_from_the_grain_eV": -0.2, "k_mesh": [4, 4, 2], "energy_eV": -727234.4610265333, "stress_GPa": [[0.7015, -0.0, -0.0], [-0.0, -0.2004, -0.0335], [-0.0, -0.0335, 0.0791]], "total_site_moment_bohr_magnetons": 0.0, "start_made_by": "relaxation in the learned potential PET-OMat", "start_angstrom": {"symbols": ["Ag", "Ag", "Ag", "Ag", "Ag", "Ag", "Ag", "Ag", "Ag", "Ag", "Ag", "Ag", "Ag", "Ag", "Ag", "As", "Ag", "Ag", "Ag", "Ag", "Ag", "Ag", "Ag", "Ag", "Ag", "Ag", "Ag", "Ag", "Ag", "Ag", "Ag", "Ag", "Ag", "Ag", "Ag", "Ag", "Ag", "Ag", "Ag", "Ag", "Ag", "Ag", "Ag", "Ag", "Ag", "Ag", "Ag", "Ag", "Ag", "Ag", "Ag", "Ag", "Ag", "Ag", "Ag", "Ag", "Ag", "Ag", "Ag", "Ag", "Ag", "Ag", "Ag", "Ag", "Ag", "Ag", "Ag", "Ag", "Ag", "Ag", "Ag", "Ag", "Ag", "Ag", "Ag", "Ag", "Ag", "Ag", "Ag", "Ag", "Ag", "Ag", "Ag", "Ag", "Ag", "Ag", "Ag", "Ag", "Ag", "Ag", "Ag", "Ag", "Ag", "Ag", "Ag", "Ag"], "cell": [[8.707596, 0.0, 0.0], [0.0, 8.707596, 0.0], [0.0, -0.87076, 22.539511]], "positions": [[0.721196, 5.166463, 16.989431], [2.173317, 0.84888, 18.215937], [0.722489, 3.184581, 18.86536], [2.173317, 5.665034, 19.402533], [0.722603, -0.665318, 20.141767], [2.173317, 1.737403, 20.921636], [0.723656, 4.198822, 21.525556], [2.173317, 6.622525, 22.164262], [0.722903, 1.177299, 0.422969], [2.173317, 3.596283, 1.069198], [0.732416, 6.046671, 1.672719], [2.173317, 8.455249, 2.429716], [0.711385, 2.11707, 3.18609], [2.173317, 4.584069, 3.772609], [0.723657, 6.953332, 4.36395], [2.173317, 2.6676, 5.640775], [2.173317, 7.523906, 16.383879], [0.721465, 1.284147, 15.792572], [2.173317, 3.655878, 15.062718], [0.721574, 6.08754, 14.318496], [2.173317, -0.175023, 13.687205], [0.722117, 2.231271, 13.023359], [2.173317, 4.647691, 12.29679], [0.720942, 7.072799, 11.621241], [2.173317, 0.781072, 10.956772], [0.720065, 3.209647, 10.27948], [2.173317, 5.628313, 9.55934], [0.717194, 8.031452, 8.881733], [2.173317, 1.7451, 8.286144], [0.72449, 4.207788, 7.500863], [2.173317, 6.600077, 6.798632], [0.72553, 0.34257, 6.136753], [3.625438, 5.166463, 16.989431], [5.076776, 0.847622, 18.215307], [3.624145, 3.184581, 18.86536], [5.076162, 5.664399, 19.402691], [3.624032, -0.665318, 20.141767], [5.075251, 1.736753, 20.915914], [3.622978, 4.198822, 21.525556], [5.070583, 6.620563, 22.163874], [3.623731, 1.177299, 0.422969], [5.072333, 3.5954, 1.052175], [3.614218, 6.046671, 1.672719], [5.074675, 8.462789, 2.435026], [3.635249, 2.11707, 3.18609], [5.090341, 4.633105, 3.692709], [3.622977, 6.953332, 4.36395], [5.10994, 2.68824, 5.589017], [5.075842, 7.524469, 16.383118], [3.625169, 1.284147, 15.792572], [5.07698, 3.656528, 15.057791], [3.62506, 6.08754, 14.318496], [5.076469, -0.175686, 13.684853], [3.624517, 2.231271, 13.023359], [5.076836, 4.649615, 12.292213], [3.625692, 7.072799, 11.621241], [5.073268, 0.782726, 10.953109], [3.626569, 3.209647, 10.27948], [5.069186, 5.620481, 9.544635], [3.62944, 8.031452, 8.881733], [5.081154, 1.763936, 8.254804], [3.622144, 4.207788, 7.500863], [5.067889, 6.590998, 6.789845], [3.621104, 0.34257, 6.136753], [6.527115, 5.167917, 16.986734], [7.977454, 0.847622, 18.215307], [6.527115, 3.185114, 18.861344], [7.978068, 5.664399, 19.402691], [6.527115, -0.669786, 20.141328], [7.978979, 1.736753, 20.915914], [6.527115, 4.195581, 21.523354], [7.983647, 6.620563, 22.163874], [6.527115, 1.171174, 0.409972], [7.981897, 3.5954, 1.052175], [6.527115, 6.071183, 1.650128], [7.979555, 8.462789, 2.435026], [6.527115, 2.134238, 3.164805], [7.963889, 4.633105, 3.692709], [6.527115, 6.971218, 4.366451], [7.94429, 2.68824, 5.589017], [7.978388, 7.524469, 16.383118], [6.527115, 1.284247, 15.789535], [7.977251, 3.656528, 15.057791], [6.527115, 6.090547, 14.314227], [7.977761, -0.175686, 13.684853], [6.527115, 2.230345, 13.016823], [7.977395, 4.649615, 12.292213], [6.527115, 7.070154, 11.608198], [7.980962, 0.782726, 10.953109], [6.527115, 3.208269, 10.276757], [7.985045, 5.620481, 9.544635], [6.527115, 8.033458, 8.88681], [7.973076, 1.763936, 8.254804], [6.527115, 4.218566, 7.513367], [7.986341, 6.590998, 6.789845], [6.527115, 0.315759, 6.179965]]}, "relaxed_by_dft_angstrom": {"symbols": ["Ag", "Ag", "Ag", "Ag", "Ag", "Ag", "Ag", "Ag", "Ag", "Ag", "Ag", "Ag", "Ag", "Ag", "Ag", "As", "Ag", "Ag", "Ag", "Ag", "Ag", "Ag", "Ag", "Ag", "Ag", "Ag", "Ag", "Ag", "Ag", "Ag", "Ag", "Ag", "Ag", "Ag", "Ag", "Ag", "Ag", "Ag", "Ag", "Ag", "Ag", "Ag", "Ag", "Ag", "Ag", "Ag", "Ag", "Ag", "Ag", "Ag", "Ag", "Ag", "Ag", "Ag", "Ag", "Ag", "Ag", "Ag", "Ag", "Ag", "Ag", "Ag", "Ag", "Ag", "Ag", "Ag", "Ag", "Ag", "Ag", "Ag", "Ag", "Ag", "Ag", "Ag", "Ag", "Ag", "Ag", "Ag", "Ag", "Ag", "Ag", "Ag", "Ag", "Ag", "Ag", "Ag", "Ag", "Ag", "Ag", "Ag", "Ag", "Ag", "Ag", "Ag", "Ag", "Ag"], "cell": [[8.707596, 0.0, 0.0], [0.0, 8.707596, 0.0], [0.0, -0.87076, 22.539511]], "positions": [[0.720142, 5.171723, 16.990287], [2.173317, 0.848515, 18.217368], [0.721903, 3.186005, 18.85209], [2.173317, 5.67363, 19.398491], [0.722585, -0.670063, 20.137904], [2.173317, 1.739946, 20.920492], [0.723944, 4.197036, 21.522521], [2.173317, 6.620636, 22.170944], [0.724339, 1.176987, 0.425199], [2.173317, 3.592176, 1.082306], [0.732227, 6.042023, 1.679059], [2.173317, 8.458951, 2.439038], [0.709618, 2.111469, 3.194923], [2.173317, 4.588998, 3.784533], [0.721387, 6.948756, 4.366835], [2.173317, 2.644739, 5.608835], [2.173317, 7.528822, 16.389086], [0.720765, 1.288291, 15.796873], [2.173317, 3.649028, 15.074675], [0.722977, 6.089345, 14.319375], [2.173317, -0.17238, 13.686772], [0.721015, 2.232623, 13.01967], [2.173317, 4.64449, 12.297887], [0.723427, 7.072472, 11.616751], [2.173317, 0.788103, 10.94387], [0.722347, 3.211594, 10.262834], [2.173317, 5.628169, 9.548024], [0.71837, 8.042699, 8.872452], [2.173317, 1.754941, 8.259148], [0.728462, 4.210256, 7.476066], [2.173317, 6.606608, 6.795009], [0.721404, 0.34149, 6.125977], [3.626492, 5.171723, 16.990287], [5.07714, 0.844971, 18.219168], [3.624731, 3.186005, 18.85209], [5.07654, 5.671272, 19.405057], [3.624049, -0.670063, 20.137904], [5.074596, 1.73735, 20.913433], [3.62269, 4.197036, 21.522521], [5.07005, 6.621497, 22.170642], [3.622295, 1.176987, 0.425199], [5.071898, 3.590713, 1.062121], [3.614407, 6.042023, 1.679059], [5.072129, 8.466549, 2.445559], [3.637016, 2.111469, 3.194923], [5.094022, 4.63334, 3.701085], [3.625247, 6.948756, 4.366835], [5.112966, 2.684514, 5.590062], [5.074049, 7.529187, 16.389884], [3.625869, 1.288291, 15.796873], [5.077011, 3.651618, 15.072955], [3.623658, 6.089345, 14.319375], [5.077824, -0.177839, 13.688339], [3.625619, 2.232623, 13.01967], [5.074855, 4.645129, 12.298449], [3.623207, 7.072472, 11.616751], [5.074866, 0.78226, 10.954975], [3.624287, 3.211594, 10.262834], [5.065441, 5.617053, 9.542633], [3.628264, 8.042699, 8.872452], [5.086477, 1.764365, 8.257503], [3.618172, 4.210256, 7.476066], [5.068288, 6.590598, 6.792404], [3.62523, 0.34149, 6.125977], [6.527115, 5.177163, 16.990298], [7.97709, 0.844971, 18.219168], [6.527115, 3.185692, 18.84649], [7.977691, 5.671272, 19.405057], [6.527115, -0.674795, 20.138211], [7.979634, 1.73735, 20.913433], [6.527115, 4.190622, 21.520506], [7.984181, 6.621497, 22.170642], [6.527115, 1.169317, 0.408725], [7.982332, 3.590713, 1.062121], [6.527115, 6.072626, 1.652549], [7.982101, 8.466549, 2.445559], [6.527115, 2.126019, 3.171138], [7.960208, 4.63334, 3.701085], [6.527115, 6.971375, 4.369423], [7.941264, 2.684514, 5.590062], [7.980181, 7.529187, 16.389884], [6.527115, 1.289503, 15.797335], [7.977219, 3.651618, 15.072955], [6.527115, 6.091146, 14.318218], [7.976406, -0.177839, 13.688339], [6.527115, 2.229321, 13.020657], [7.979375, 4.645129, 12.298449], [6.527115, 7.065101, 11.609513], [7.979364, 0.78226, 10.954975], [6.527115, 3.210318, 10.276921], [7.988789, 5.617053, 9.542633], [6.527115, 8.030995, 8.89087], [7.967753, 1.764365, 8.257503], [6.527115, 4.222279, 7.50284], [7.985942, 6.590598, 6.792404], [6.527115, 0.31557, 6.180432]]}}, {"cell": "Σ9(221) tilt boundary with one As", "site": "in place of one Ag, 0.1 Å from site 2, with like sites only 2.90 Å apart, 10 neighbours at 2.67–2.97 Å and the next at 3.82", "energy_from_the_grain_eV": -0.138, "k_mesh": [4, 4, 2], "energy_eV": -727234.4012504446, "stress_GPa": [[0.7313, -0.0, -0.0], [-0.0, -0.1762, -0.1064], [-0.0, -0.1064, -0.0394]], "total_site_moment_bohr_magnetons": 0.0, "start_made_by": "relaxation in the learned potential PET-OMat", "start_angstrom": {"symbols": ["Ag", "Ag", "Ag", "Ag", "Ag", "Ag", "Ag", "Ag", "Ag", "Ag", "Ag", "Ag", "Ag", "Ag", "Ag", "Ag", "Ag", "Ag", "Ag", "Ag", "Ag", "Ag", "Ag", "Ag", "Ag", "Ag", "Ag", "Ag", "Ag", "Ag", "Ag", "Ag", "Ag", "Ag", "Ag", "Ag", "Ag", "Ag", "Ag", "Ag", "Ag", "Ag", "Ag", "Ag", "Ag", "Ag", "Ag", "Ag", "Ag", "Ag", "Ag", "Ag", "Ag", "Ag", "Ag", "Ag", "Ag", "Ag", "Ag", "Ag", "Ag", "Ag", "Ag", "Ag", "Ag", "Ag", "As", "Ag", "Ag", "Ag", "Ag", "Ag", "Ag", "Ag", "Ag", "Ag", "Ag", "Ag", "Ag", "Ag", "Ag", "Ag", "Ag", "Ag", "Ag", "Ag", "Ag", "Ag", "Ag", "Ag", "Ag", "Ag", "Ag", "Ag", "Ag", "Ag"], "cell": [[8.707596, 0.0, 0.0], [0.0, 8.707596, 0.0], [0.0, -0.87076, 22.539511]], "positions": [[0.736594, 5.133331, 16.960708], [2.173317, 0.89291, 18.190382], [0.742461, 3.227061, 18.889179], [2.173317, 5.723103, 19.376339], [0.71946, -0.607796, 20.114117], [2.173317, 1.772842, 20.920493], [0.726296, 4.266924, 21.52374], [2.173317, 6.684199, 22.146008], [0.719767, 1.224622, 0.415165], [2.173317, 3.652938, 1.044165], [0.718455, 6.112822, 1.655519], [2.173317, 8.510898, 2.428766], [0.724549, 2.17956, 3.171088], [2.173317, 4.656726, 3.708735], [0.724006, 6.993447, 4.356056], [2.173317, 2.667723, 5.585592], [2.173317, 7.507611, 16.412043], [0.720679, 1.22511, 15.76056], [2.173317, 3.603432, 15.045899], [0.718757, 6.059527, 14.327165], [2.173317, -0.228942, 13.679819], [0.722555, 2.17964, 13.006335], [2.173317, 4.611054, 12.298843], [0.720627, 7.029826, 11.618347], [2.173317, 0.738262, 10.94815], [0.721399, 3.171414, 10.282968], [2.173317, 5.588503, 9.553035], [0.721784, 7.993594, 8.883468], [2.173317, 1.736446, 8.258337], [0.721135, 4.168249, 7.518044], [2.173317, 6.537492, 6.777207], [0.723272, 0.305583, 6.193839], [3.61004, 5.133331, 16.960708], [5.082073, 0.93145, 18.185268], [3.604173, 3.227061, 18.889179], [5.0533, 5.769359, 19.363526], [3.627174, -0.607796, 20.114117], [5.059383, 1.778533, 20.942262], [3.620338, 4.266924, 21.52374], [5.074967, 6.684513, 22.149834], [3.626867, 1.224622, 0.415165], [5.074317, 3.652982, 1.06548], [3.628179, 6.112822, 1.655519], [5.075796, 8.512106, 2.441795], [3.622085, 2.17956, 3.171088], [5.076423, 4.658285, 3.724067], [3.622628, 6.993447, 4.356056], [5.075044, 2.660605, 5.587059], [5.091104, 7.476599, 16.480564], [3.625955, 1.22511, 15.76056], [5.067336, 3.604352, 15.035251], [3.627878, 6.059527, 14.327165], [5.075424, -0.237546, 13.698269], [3.624079, 2.17964, 13.006335], [5.078235, 4.613795, 12.300728], [3.626007, 7.029826, 11.618347], [5.076393, 0.735188, 10.953911], [3.625235, 3.171414, 10.282968], [5.077236, 5.588992, 9.55496], [3.624851, 7.993594, 8.883468], [5.075768, 1.734369, 8.260286], [3.625499, 4.168249, 7.518044], [5.076091, 6.538043, 6.777527], [3.623362, 0.305583, 6.193839], [6.527115, 5.021668, 17.014651], [7.972157, 0.93145, 18.185268], [6.527115, 3.217498, 18.974742], [8.00093, 5.769359, 19.363526], [6.527115, -0.608419, 20.122339], [7.994847, 1.778533, 20.942262], [6.527115, 4.263443, 21.508724], [7.979263, 6.684513, 22.149834], [6.527115, 1.223115, 0.422649], [7.979914, 3.652982, 1.06548], [6.527115, 6.108782, 1.64543], [7.978434, 8.512106, 2.441795], [6.527115, 2.179099, 3.176309], [7.977807, 4.658285, 3.724067], [6.527115, 6.993259, 4.354298], [7.979186, 2.660605, 5.587059], [7.963126, 7.476599, 16.480564], [6.527115, 1.214951, 15.741571], [7.986894, 3.604352, 15.035251], [6.527115, 6.04309, 14.375068], [7.978806, -0.237546, 13.698269], [6.527115, 2.179538, 13.006162], [7.975995, 4.613795, 12.300728], [6.527115, 7.026355, 11.637427], [7.977837, 0.735188, 10.953911], [6.527115, 3.169508, 10.284246], [7.976994, 5.588992, 9.55496], [6.527115, 7.9917, 8.889509], [7.978462, 1.734369, 8.260286], [6.527115, 4.166759, 7.518231], [7.978139, 6.538043, 6.777527], [6.527115, 0.303561, 6.197456]]}, "relaxed_by_dft_angstrom": {"symbols": ["Ag", "Ag", "Ag", "Ag", "Ag", "Ag", "Ag", "Ag", "Ag", "Ag", "Ag", "Ag", "Ag", "Ag", "Ag", "Ag", "Ag", "Ag", "Ag", "Ag", "Ag", "Ag", "Ag", "Ag", "Ag", "Ag", "Ag", "Ag", "Ag", "Ag", "Ag", "Ag", "Ag", "Ag", "Ag", "Ag", "Ag", "Ag", "Ag", "Ag", "Ag", "Ag", "Ag", "Ag", "Ag", "Ag", "Ag", "Ag", "Ag", "Ag", "Ag", "Ag", "Ag", "Ag", "Ag", "Ag", "Ag", "Ag", "Ag", "Ag", "Ag", "Ag", "Ag", "Ag", "Ag", "Ag", "As", "Ag", "Ag", "Ag", "Ag", "Ag", "Ag", "Ag", "Ag", "Ag", "Ag", "Ag", "Ag", "Ag", "Ag", "Ag", "Ag", "Ag", "Ag", "Ag", "Ag", "Ag", "Ag", "Ag", "Ag", "Ag", "Ag", "Ag", "Ag", "Ag"], "cell": [[8.707596, 0.0, 0.0], [0.0, 8.707596, 0.0], [0.0, -0.87076, 22.539511]], "positions": [[0.73732, 5.135553, 16.966842], [2.173317, 0.906116, 18.188991], [0.741374, 3.23081, 18.888791], [2.173317, 5.732952, 19.379066], [0.715741, -0.608671, 20.102236], [2.173317, 1.775878, 20.918233], [0.734815, 4.267212, 21.529179], [2.173317, 6.691838, 22.150456], [0.716373, 1.225614, 0.405515], [2.173317, 3.653449, 1.05546], [0.721356, 6.1129, 1.660113], [2.173317, 8.521553, 2.43114], [0.723484, 2.175982, 3.170894], [2.173317, 4.657681, 3.726352], [0.723994, 6.99738, 4.349664], [2.173317, 2.659789, 5.583713], [2.173317, 7.508611, 16.432126], [0.720485, 1.218995, 15.757799], [2.173317, 3.594658, 15.064711], [0.720982, 6.061824, 14.33593], [2.173317, -0.229868, 13.681626], [0.722291, 2.184248, 13.007059], [2.173317, 4.611289, 12.30681], [0.721249, 7.029944, 11.618], [2.173317, 0.741109, 10.947578], [0.721657, 3.173791, 10.275851], [2.173317, 5.587348, 9.550555], [0.722702, 7.992327, 8.877268], [2.173317, 1.729967, 8.251802], [0.720987, 4.172235, 7.504099], [2.173317, 6.530484, 6.766815], [0.722659, 0.301669, 6.179781], [3.609314, 5.135553, 16.966842], [5.082704, 0.936984, 18.183938], [3.60526, 3.23081, 18.888791], [5.05114, 5.762635, 19.375447], [3.630893, -0.608671, 20.102236], [5.059861, 1.783099, 20.93262], [3.611819, 4.267212, 21.529179], [5.075903, 6.679144, 22.151901], [3.630261, 1.225614, 0.405515], [5.076638, 3.653656, 1.063305], [3.625279, 6.1129, 1.660113], [5.0772, 8.520267, 2.445325], [3.623151, 2.175982, 3.170894], [5.074931, 4.656465, 3.732409], [3.62264, 6.99738, 4.349664], [5.076531, 2.656472, 5.583034], [5.092159, 7.476561, 16.500215], [3.626149, 1.218995, 15.757799], [5.068788, 3.599337, 15.05304], [3.625652, 6.061824, 14.33593], [5.07474, -0.240233, 13.701095], [3.624343, 2.184248, 13.007059], [5.077334, 4.614817, 12.307763], [3.625385, 7.029944, 11.618], [5.0764, 0.736701, 10.952649], [3.624978, 3.173791, 10.275851], [5.076898, 5.588519, 9.553131], [3.623932, 7.992327, 8.877268], [5.075951, 1.73159, 8.252773], [3.625647, 4.172235, 7.504099], [5.0756, 6.534054, 6.769356], [3.623975, 0.301669, 6.179781], [6.527115, 5.035183, 17.028192], [7.971526, 0.936984, 18.183938], [6.527115, 3.217549, 18.983851], [8.00309, 5.762635, 19.375447], [6.527115, -0.622058, 20.107361], [7.99437, 1.783099, 20.93262], [6.527115, 4.261331, 21.510337], [7.978327, 6.679144, 22.151901], [6.527115, 1.222831, 0.40657], [7.977592, 3.653656, 1.063305], [6.527115, 6.107501, 1.6453], [7.97703, 8.520267, 2.445325], [6.527115, 2.174972, 3.174854], [7.979299, 4.656465, 3.732409], [6.527115, 6.99107, 4.3487], [7.977699, 2.656472, 5.583034], [7.962071, 7.476561, 16.500215], [6.527115, 1.207421, 15.736869], [7.985442, 3.599337, 15.05304], [6.527115, 6.043501, 14.385742], [7.97949, -0.240233, 13.701095], [6.527115, 2.184452, 13.006224], [7.976896, 4.614817, 12.307763], [6.527115, 7.026614, 11.640899], [7.97783, 0.736701, 10.952649], [6.527115, 3.172585, 10.277577], [7.977332, 5.588519, 9.553131], [6.527115, 7.989785, 8.886392], [7.978279, 1.73159, 8.252773], [6.527115, 4.171229, 7.5043], [7.97863, 6.534054, 6.769356], [6.527115, 0.297593, 6.184152]]}}, {"cell": "Σ9(221) tilt boundary with one As", "site": "in place of one Ag, 0.1 Å from site 7, with like sites only 2.90 Å apart, 11 neighbours at 2.86–2.95 Å and the next at 4.04", "energy_from_the_grain_eV": -0.076, "k_mesh": [4, 4, 2], "energy_eV": -727234.3387115275, "stress_GPa": [[0.6978, -0.0, -0.0], [-0.0, -0.2524, 0.0255], [-0.0, 0.0255, -0.0174]], "total_site_moment_bohr_magnetons": 0.0, "start_made_by": "relaxation in the learned potential PET-OMat", "start_angstrom": {"symbols": ["Ag", "Ag", "Ag", "Ag", "Ag", "Ag", "Ag", "Ag", "Ag", "Ag", "Ag", "Ag", "Ag", "Ag", "Ag", "Ag", "Ag", "Ag", "Ag", "Ag", "Ag", "Ag", "Ag", "Ag", "Ag", "Ag", "Ag", "Ag", "Ag", "As", "Ag", "Ag", "Ag", "Ag", "Ag", "Ag", "Ag", "Ag", "Ag", "Ag", "Ag", "Ag", "Ag", "Ag", "Ag", "Ag", "Ag", "Ag", "Ag", "Ag", "Ag", "Ag", "Ag", "Ag", "Ag", "Ag", "Ag", "Ag", "Ag", "Ag", "Ag", "Ag", "Ag", "Ag", "Ag", "Ag", "Ag", "Ag", "Ag", "Ag", "Ag", "Ag", "Ag", "Ag", "Ag", "Ag", "Ag", "Ag", "Ag", "Ag", "Ag", "Ag", "Ag", "Ag", "Ag", "Ag", "Ag", "Ag", "Ag", "Ag", "Ag", "Ag", "Ag", "Ag", "Ag", "Ag"], "cell": [[8.707596, 0.0, 0.0], [0.0, 8.707596, 0.0], [0.0, -0.87076, 22.539511]], "positions": [[0.722051, 5.162609, 16.988173], [2.173537, 0.862199, 18.209421], [0.722051, 3.192497, 18.867534], [2.174258, 5.675078, 19.397341], [0.722051, -0.655985, 20.129551], [2.173262, 1.745965, 20.915503], [0.722051, 4.213239, 21.519612], [2.174464, 6.640482, 22.155535], [0.722051, 1.188413, 0.413701], [2.173149, 3.610848, 1.048867], [0.722051, 6.080355, 1.648778], [2.174418, 8.485527, 2.432251], [0.722051, 2.148891, 3.187295], [2.175596, 4.63628, 3.691028], [0.722051, 6.97402, 4.344795], [2.169187, 2.694288, 5.605244], [2.174016, 7.520515, 16.395902], [0.722051, 1.27813, 15.784632], [2.172399, 3.647252, 15.062013], [0.722051, 6.082163, 14.325357], [2.173312, -0.183901, 13.695794], [0.722051, 2.224114, 13.007732], [2.173946, 4.634504, 12.303326], [0.722051, 7.065033, 11.634615], [2.172824, 0.766295, 10.959923], [0.722051, 3.195299, 10.262138], [2.184673, 5.621346, 9.580345], [0.722051, 8.014721, 8.889519], [2.182366, 1.720191, 8.261528], [0.722051, 4.258094, 7.530832], [2.177621, 6.54574, 6.767995], [0.722051, 0.307896, 6.167037], [3.626287, 5.161512, 16.985492], [5.075849, 0.86146, 18.210933], [3.6246, 3.19324, 18.869386], [5.075849, 5.67472, 19.399188], [3.624683, -0.654384, 20.131649], [5.075849, 1.748248, 20.91849], [3.62525, 4.212144, 21.523941], [5.075849, 6.642348, 22.156473], [3.624953, 1.191712, 0.4167], [5.075849, 3.61048, 1.06128], [3.628746, 6.080456, 1.65504], [5.075849, 8.489782, 2.436216], [3.617913, 2.147783, 3.193166], [5.075849, 4.630955, 3.719241], [3.627143, 6.971657, 4.354401], [5.075849, 2.652892, 5.592752], [5.075849, 7.52303, 16.391909], [3.625371, 1.278236, 15.787242], [5.075849, 3.649269, 15.053409], [3.625743, 6.083633, 14.321317], [5.075849, -0.186452, 13.685574], [3.623215, 2.218473, 13.02053], [5.075849, 4.639238, 12.295203], [3.622003, 7.060558, 11.621765], [5.075849, 0.763452, 10.955889], [3.62997, 3.185985, 10.286152], [5.075849, 5.616494, 9.560908], [3.624308, 8.016833, 8.883357], [5.075849, 1.742969, 8.254682], [3.648118, 4.183658, 7.523209], [5.075849, 6.567253, 6.785427], [3.611252, 0.307171, 6.173597], [6.525411, 5.161512, 16.985492], [7.978161, 0.862199, 18.209421], [6.527098, 3.19324, 18.869386], [7.97744, 5.675078, 19.397341], [6.527015, -0.654384, 20.131649], [7.978436, 1.745965, 20.915503], [6.526449, 4.212144, 21.523941], [7.977234, 6.640482, 22.155535], [6.526745, 1.191712, 0.4167], [7.978549, 3.610848, 1.048867], [6.522952, 6.080456, 1.65504], [7.97728, 8.485527, 2.432251], [6.533785, 2.147783, 3.193166], [7.976102, 4.63628, 3.691028], [6.524555, 6.971657, 4.354401], [7.982511, 2.694288, 5.605244], [7.977682, 7.520515, 16.395902], [6.526327, 1.278236, 15.787242], [7.979299, 3.647252, 15.062013], [6.525956, 6.083633, 14.321317], [7.978386, -0.183901, 13.695794], [6.528483, 2.218473, 13.02053], [7.977752, 4.634504, 12.303326], [6.529695, 7.060558, 11.621765], [7.978875, 0.766295, 10.959923], [6.521728, 3.185985, 10.286152], [7.967025, 5.621346, 9.580345], [6.52739, 8.016833, 8.883357], [7.969332, 1.720191, 8.261528], [6.50358, 4.183658, 7.523209], [7.974077, 6.54574, 6.767995], [6.540446, 0.307171, 6.173597]]}, "relaxed_by_dft_angstrom": {"symbols": ["Ag", "Ag", "Ag", "Ag", "Ag", "Ag", "Ag", "Ag", "Ag", "Ag", "Ag", "Ag", "Ag", "Ag", "Ag", "Ag", "Ag", "Ag", "Ag", "Ag", "Ag", "Ag", "Ag", "Ag", "Ag", "Ag", "Ag", "Ag", "Ag", "As", "Ag", "Ag", "Ag", "Ag", "Ag", "Ag", "Ag", "Ag", "Ag", "Ag", "Ag", "Ag", "Ag", "Ag", "Ag", "Ag", "Ag", "Ag", "Ag", "Ag", "Ag", "Ag", "Ag", "Ag", "Ag", "Ag", "Ag", "Ag", "Ag", "Ag", "Ag", "Ag", "Ag", "Ag", "Ag", "Ag", "Ag", "Ag", "Ag", "Ag", "Ag", "Ag", "Ag", "Ag", "Ag", "Ag", "Ag", "Ag", "Ag", "Ag", "Ag", "Ag", "Ag", "Ag", "Ag", "Ag", "Ag", "Ag", "Ag", "Ag", "Ag", "Ag", "Ag", "Ag", "Ag", "Ag"], "cell": [[8.707596, 0.0, 0.0], [0.0, 8.707596, 0.0], [0.0, -0.87076, 22.539511]], "positions": [[0.722051, 5.163365, 16.985269], [2.173106, 0.863299, 18.210555], [0.722051, 3.195598, 18.856004], [2.17477, 5.684896, 19.391837], [0.722051, -0.659441, 20.125761], [2.174258, 1.749458, 20.910387], [0.722051, 4.215289, 21.512597], [2.175548, 6.639547, 22.159581], [0.722051, 1.187823, 0.408154], [2.173424, 3.607506, 1.053154], [0.722051, 6.077043, 1.650218], [2.17585, 8.489352, 2.435319], [0.722051, 2.139241, 3.193649], [2.175102, 4.635173, 3.699565], [0.722051, 6.976222, 4.340035], [2.171712, 2.683724, 5.603201], [2.172611, 7.523198, 16.405361], [0.722051, 1.281634, 15.785721], [2.174015, 3.643568, 15.068796], [0.722051, 6.083236, 14.32559], [2.173089, -0.185444, 13.697667], [0.722051, 2.22552, 13.006534], [2.172755, 4.6347, 12.302193], [0.722051, 7.067239, 11.624585], [2.173317, 0.775306, 10.956658], [0.722051, 3.201728, 10.263425], [2.181921, 5.626112, 9.573121], [0.722051, 8.03124, 8.878704], [2.183111, 1.732218, 8.25663], [0.722051, 4.206218, 7.570357], [2.174019, 6.532154, 6.769957], [0.722051, 0.298767, 6.164572], [3.626959, 5.168101, 16.983921], [5.075849, 0.86228, 18.211569], [3.625195, 3.196484, 18.854292], [5.075849, 5.687531, 19.395702], [3.624669, -0.656843, 20.126386], [5.075849, 1.752333, 20.913697], [3.625954, 4.212449, 21.519487], [5.075849, 6.642889, 22.162182], [3.626505, 1.190817, 0.411517], [5.075849, 3.607339, 1.070952], [3.629668, 6.07809, 1.660193], [5.075849, 8.493591, 2.44936], [3.618498, 2.139338, 3.20094], [5.075849, 4.628724, 3.735029], [3.624307, 6.968584, 4.357724], [5.075849, 2.648722, 5.60076], [5.075849, 7.527077, 16.400099], [3.624548, 1.278571, 15.788737], [5.075849, 3.642923, 15.0677], [3.625158, 6.085766, 14.324116], [5.075849, -0.188739, 13.686648], [3.624924, 2.218992, 13.019854], [5.075849, 4.639466, 12.304816], [3.620589, 7.061685, 11.617875], [5.075849, 0.764362, 10.951949], [3.633417, 3.19382, 10.283407], [5.075849, 5.618657, 9.555772], [3.618971, 8.019482, 8.87442], [5.075849, 1.74418, 8.256939], [3.647503, 4.187677, 7.513729], [5.075849, 6.557243, 6.782141], [3.610457, 0.301656, 6.169571], [6.524739, 5.168101, 16.983921], [7.978592, 0.863299, 18.210555], [6.526503, 3.196484, 18.854292], [7.976928, 5.684896, 19.391837], [6.527029, -0.656843, 20.126386], [7.97744, 1.749458, 20.910387], [6.525745, 4.212449, 21.519487], [7.97615, 6.639547, 22.159581], [6.525193, 1.190817, 0.411517], [7.978274, 3.607506, 1.053154], [6.52203, 6.07809, 1.660193], [7.975848, 8.489352, 2.435319], [6.5332, 2.139338, 3.20094], [7.976596, 4.635173, 3.699565], [6.527392, 6.968584, 4.357724], [7.979986, 2.683724, 5.603201], [7.979087, 7.523198, 16.405361], [6.52715, 1.278571, 15.788737], [7.977683, 3.643568, 15.068796], [6.526541, 6.085766, 14.324116], [7.978609, -0.185444, 13.697667], [6.526774, 2.218992, 13.019854], [7.978943, 4.6347, 12.302193], [6.531109, 7.061685, 11.617875], [7.978381, 0.775306, 10.956658], [6.518281, 3.19382, 10.283407], [7.969777, 5.626112, 9.573121], [6.532727, 8.019482, 8.87442], [7.968587, 1.732218, 8.25663], [6.504195, 4.187677, 7.513729], [7.977679, 6.532154, 6.769957], [6.541242, 0.301656, 6.169571]]}}, {"cell": "Σ9(221) tilt boundary with one As", "site": "interstitial, with like sites only 2.89 Å apart, 8 neighbours at 2.50–2.70 Å and the next at 3.60", "energy_from_the_grain_eV": 0.113, "k_mesh": [4, 4, 2], "energy_eV": -734838.0067109932, "stress_GPa": [[-0.046, -0.0, -0.0], [-0.0, -1.2218, 0.0518], [-0.0, 0.0518, -1.4879]], "total_site_moment_bohr_magnetons": 0.0, "start_made_by": "relaxation in the learned potential PET-OMat", "start_angstrom": {"symbols": ["Ag", "Ag", "Ag", "Ag", "Ag", "Ag", "Ag", "Ag", "Ag", "Ag", "Ag", "Ag", "Ag", "Ag", "Ag", "Ag", "Ag", "Ag", "Ag", "Ag", "Ag", "Ag", "Ag", "Ag", "Ag", "Ag", "Ag", "Ag", "Ag", "Ag", "Ag", "Ag", "Ag", "Ag", "Ag", "Ag", "Ag", "Ag", "Ag", "Ag", "Ag", "Ag", "Ag", "Ag", "Ag", "Ag", "Ag", "Ag", "Ag", "Ag", "Ag", "Ag", "Ag", "Ag", "Ag", "Ag", "Ag", "Ag", "Ag", "Ag", "Ag", "Ag", "Ag", "Ag", "Ag", "Ag", "Ag", "Ag", "Ag", "Ag", "Ag", "Ag", "Ag", "Ag", "Ag", "Ag", "Ag", "Ag", "Ag", "Ag", "Ag", "Ag", "Ag", "Ag", "Ag", "Ag", "Ag", "Ag", "Ag", "Ag", "Ag", "Ag", "Ag", "Ag", "Ag", "Ag", "As"], "cell": [[8.707596, 0.0, 0.0], [0.0, 8.707596, 0.0], [0.0, -0.87076, 22.539511]], "positions": [[0.77754, 5.18576, 16.98918], [2.173759, 0.852421, 18.230031], [0.815512, 3.233212, 19.064533], [2.189076, 5.719032, 19.432167], [0.743562, -0.657391, 20.228717], [2.182919, 1.739559, 20.988151], [0.72118, 4.248759, 21.614375], [2.184668, 6.647011, 22.215508], [0.723996, 1.191306, 0.476696], [2.176917, 3.62282, 1.096417], [0.722774, 6.091786, 1.712861], [2.176204, 8.48837, 2.488206], [0.724567, 2.159846, 3.201593], [2.173258, 4.636642, 3.74314], [0.725632, 6.96631, 4.383057], [2.178677, 2.657175, 5.595263], [2.181669, 7.508276, 16.396483], [0.771775, 1.184217, 15.676582], [2.176043, 3.637576, 15.018009], [0.74659, 6.132342, 14.269888], [2.19059, -0.198349, 13.64999], [0.744253, 2.191482, 12.910277], [2.162026, 4.633788, 12.277017], [0.73328, 7.073633, 11.557283], [2.189332, 0.754871, 10.913989], [0.728764, 3.190674, 10.219305], [2.172853, 5.60008, 9.53824], [0.728242, 8.016859, 8.846548], [2.180332, 1.741206, 8.240818], [0.724671, 4.18119, 7.482024], [2.174683, 6.543937, 6.785686], [0.724269, 0.31059, 6.166391], [3.624113, 5.141554, 16.99808], [5.074466, 0.852421, 18.230031], [3.624113, 3.191815, 18.91497], [5.059149, 5.719032, 19.432167], [3.624113, -0.628586, 20.180918], [5.065307, 1.739559, 20.988151], [3.624113, 4.221427, 21.549217], [5.063558, 6.647011, 22.215508], [3.624113, 1.188428, 0.469968], [5.071309, 3.62282, 1.096417], [3.624113, 6.077399, 1.68991], [5.072022, 8.48837, 2.488206], [3.624113, 2.155963, 3.199506], [5.074968, 4.636642, 3.74314], [3.624113, 6.95937, 4.379277], [5.069549, 2.657175, 5.595263], [5.066557, 7.508276, 16.396483], [3.624113, 1.259642, 15.783317], [5.072182, 3.637576, 15.018009], [3.624113, 6.056556, 14.320914], [5.057636, -0.198349, 13.64999], [3.624113, 2.21332, 13.002879], [5.0862, 4.633788, 12.277017], [3.624113, 7.03945, 11.609025], [5.058894, 0.754871, 10.913989], [3.624113, 3.192131, 10.274142], [5.075373, 5.60008, 9.53824], [3.624113, 7.997101, 8.866386], [5.067893, 1.741206, 8.240818], [3.624113, 4.17644, 7.51102], [5.073543, 6.543937, 6.785686], [3.624113, 0.299447, 6.174826], [6.470685, 5.18576, 16.98918], [7.977911, 0.674297, 18.317139], [6.432713, 3.233212, 19.064533], [7.977911, 5.742743, 19.435209], [6.504664, -0.657391, 20.228717], [7.977911, 1.747098, 20.991247], [6.527046, 4.248759, 21.614375], [7.977911, 6.652572, 22.23132], [6.52423, 1.191306, 0.476696], [7.977911, 3.622367, 1.107985], [6.525452, 6.091786, 1.712861], [7.977911, 8.497044, 2.497378], [6.523659, 2.159846, 3.201593], [7.977911, 4.643066, 3.747891], [6.522593, 6.96631, 4.383057], [7.977911, 2.657702, 5.587436], [7.977911, 7.49096, 16.332406], [6.476451, 1.184217, 15.676582], [7.977911, 3.776114, 14.67762], [6.501636, 6.132342, 14.269888], [7.977911, -0.192383, 13.598044], [6.503973, 2.191482, 12.910277], [7.977911, 4.692187, 12.141165], [6.514946, 7.073633, 11.557283], [7.977911, 0.762457, 10.884552], [6.519462, 3.190674, 10.219305], [7.977911, 5.621027, 9.483312], [6.519984, 8.016859, 8.846548], [7.977911, 1.745821, 8.225051], [6.523555, 4.18119, 7.482024], [7.977911, 6.55229, 6.771204], [6.523957, 0.31059, 6.166391], [7.977911, 2.938224, 17.025544]]}, "relaxed_by_dft_angstrom": {"symbols": ["Ag", "Ag", "Ag", "Ag", "Ag", "Ag", "Ag", "Ag", "Ag", "Ag", "Ag", "Ag", "Ag", "Ag", "Ag", "Ag", "Ag", "Ag", "Ag", "Ag", "Ag", "Ag", "Ag", "Ag", "Ag", "Ag", "Ag", "Ag", "Ag", "Ag", "Ag", "Ag", "Ag", "Ag", "Ag", "Ag", "Ag", "Ag", "Ag", "Ag", "Ag", "Ag", "Ag", "Ag", "Ag", "Ag", "Ag", "Ag", "Ag", "Ag", "Ag", "Ag", "Ag", "Ag", "Ag", "Ag", "Ag", "Ag", "Ag", "Ag", "Ag", "Ag", "Ag", "Ag", "Ag", "Ag", "Ag", "Ag", "Ag", "Ag", "Ag", "Ag", "Ag", "Ag", "Ag", "Ag", "Ag", "Ag", "Ag", "Ag", "Ag", "Ag", "Ag", "Ag", "Ag", "Ag", "Ag", "Ag", "Ag", "Ag", "Ag", "Ag", "Ag", "Ag", "Ag", "Ag", "As"], "cell": [[8.707596, 0.0, 0.0], [0.0, 8.707596, 0.0], [0.0, -0.87076, 22.539511]], "positions": [[0.787691, 5.178749, 16.989681], [2.177152, 0.844829, 18.237069], [0.824988, 3.230795, 19.062615], [2.188297, 5.727358, 19.425174], [0.742527, -0.659153, 20.225868], [2.182831, 1.740584, 20.985715], [0.719731, 4.25228, 21.606878], [2.183212, 6.646259, 22.22309], [0.722081, 1.192223, 0.474954], [2.176712, 3.628246, 1.102108], [0.722915, 6.087469, 1.717097], [2.176949, 8.492476, 2.494748], [0.724736, 2.156382, 3.201565], [2.1759, 4.634042, 3.760183], [0.725918, 6.963285, 4.380477], [2.177139, 2.646956, 5.59466], [2.17764, 7.507805, 16.411061], [0.773605, 1.180664, 15.690515], [2.180492, 3.632265, 15.020011], [0.749263, 6.1321, 14.277721], [2.189112, -0.194218, 13.657036], [0.743132, 2.194595, 12.915958], [2.161116, 4.636007, 12.277755], [0.730595, 7.076801, 11.558458], [2.188522, 0.759103, 10.913956], [0.729804, 3.195055, 10.209296], [2.174262, 5.603139, 9.535169], [0.727879, 8.01823, 8.842073], [2.181583, 1.736953, 8.235725], [0.724823, 4.187025, 7.464814], [2.173893, 6.540285, 6.780893], [0.724382, 0.307043, 6.15289], [3.624113, 5.141911, 16.992231], [5.071074, 0.844829, 18.237069], [3.624113, 3.193317, 18.900502], [5.059929, 5.727358, 19.425174], [3.624113, -0.638259, 20.183291], [5.065395, 1.740584, 20.985715], [3.624113, 4.223753, 21.544676], [5.065014, 6.646259, 22.22309], [3.624113, 1.194097, 0.468509], [5.071514, 3.628246, 1.102108], [3.624113, 6.077178, 1.695665], [5.071277, 8.492476, 2.494748], [3.624113, 2.147859, 3.20418], [5.072325, 4.634042, 3.760183], [3.624113, 6.957789, 4.376875], [5.071087, 2.646956, 5.59466], [5.070586, 7.507805, 16.411061], [3.624113, 1.258508, 15.789764], [5.067734, 3.632265, 15.020011], [3.624113, 6.062136, 14.323557], [5.059114, -0.194218, 13.657036], [3.624113, 2.217003, 12.998134], [5.08711, 4.636007, 12.277755], [3.624113, 7.044485, 11.612183], [5.059704, 0.759103, 10.913956], [3.624113, 3.198383, 10.265084], [5.073964, 5.603139, 9.535169], [3.624113, 7.996796, 8.863895], [5.066643, 1.736953, 8.235725], [3.624113, 4.179604, 7.494681], [5.074333, 6.540285, 6.780893], [3.624113, 0.293758, 6.163241], [6.460535, 5.178749, 16.989681], [7.977911, 0.669801, 18.319356], [6.423238, 3.230795, 19.062615], [7.977911, 5.745275, 19.425943], [6.505699, -0.659153, 20.225868], [7.977911, 1.751139, 20.984891], [6.528495, 4.25228, 21.606878], [7.977911, 6.652634, 22.235561], [6.526144, 1.192223, 0.474954], [7.977911, 3.624005, 1.110133], [6.525311, 6.087469, 1.717097], [7.977911, 8.501349, 2.508086], [6.52349, 2.156382, 3.201565], [7.977911, 4.642019, 3.762889], [6.522308, 6.963285, 4.380477], [7.977911, 2.65289, 5.586645], [7.977911, 7.477249, 16.352328], [6.474621, 1.180664, 15.690515], [7.977911, 3.786072, 14.668548], [6.498963, 6.1321, 14.277721], [7.977911, -0.189231, 13.610487], [6.505094, 2.194595, 12.915958], [7.977911, 4.692003, 12.136067], [6.517631, 7.076801, 11.558458], [7.977911, 0.769345, 10.885448], [6.518422, 3.195055, 10.209296], [7.977911, 5.620077, 9.478968], [6.520347, 8.01823, 8.842073], [7.977911, 1.743165, 8.217521], [6.523403, 4.187025, 7.464814], [7.977911, 6.550541, 6.767542], [6.523844, 0.307043, 6.15289], [7.977911, 2.947105, 17.018401]]}}, {"cell": "clean Σ5(100) twist boundary", "dft_version": "0.2.0", "k_mesh": [4, 4, 2], "energy_eV": -760389.0121489483, "stress_GPa": [[1.06, -0.0286, 0.0035], [-0.0286, 1.1029, 0.0017], [0.0035, 0.0017, 0.3469]], "total_site_moment_bohr_magnetons": 0.0, "start_made_by": "relaxation in the learned potential PET-OMat", "start_angstrom": {"symbols": ["Ag", "Ag", "Ag", "Ag", "Ag", "Ag", "Ag", "Ag", "Ag", "Ag", "Ag", "Ag", "Ag", "Ag", "Ag", "Ag", "Ag", "Ag", "Ag", "Ag", "Ag", "Ag", "Ag", "Ag", "Ag", "Ag", "Ag", "Ag", "Ag", "Ag", "Ag", "Ag", "Ag", "Ag", "Ag", "Ag", "Ag", "Ag", "Ag", "Ag", "Ag", "Ag", "Ag", "Ag", "Ag", "Ag", "Ag", "Ag", "Ag", "Ag", "Ag", "Ag", "Ag", "Ag", "Ag", "Ag", "Ag", "Ag", "Ag", "Ag", "Ag", "Ag", "Ag", "Ag", "Ag", "Ag", "Ag", "Ag", "Ag", "Ag", "Ag", "Ag", "Ag", "Ag", "Ag", "Ag", "Ag", "Ag", "Ag", "Ag", "Ag", "Ag", "Ag", "Ag", "Ag", "Ag", "Ag", "Ag", "Ag", "Ag", "Ag", "Ag", "Ag", "Ag", "Ag", "Ag", "Ag", "Ag", "Ag", "Ag"], "cell": [[8.707596, -2.902532, 0.0], [2.902532, 8.707596, 0.0], [2.322026, 1.161013, 21.199068]], "positions": [[11.021211, 4.079211, 16.88076], [5.206446, 4.1582, 17.155065], [5.296016, 6.994522, 17.153913], [2.237293, 1.16633, 17.154943], [11.03289, 1.100667, 17.155405], [12.455213, 5.500447, 19.139728], [6.668747, 5.534104, 19.210138], [9.589259, 2.657854, 19.149111], [3.795747, 2.606174, 19.139265], [3.732892, 5.552141, 19.139755], [-0.008127, 0.016319, 0.010571], [8.709951, 0.014754, 0.010355], [8.705249, 2.922838, 0.026208], [5.210651, 4.075877, 21.194002], [2.883923, 5.822948, 0.010787], [1.460686, 1.498269, 2.080482], [10.183007, 1.446574, 2.080454], [10.120153, 4.392542, 2.080945], [4.32664, 4.340861, 2.071099], [7.247153, 1.464612, 2.010072], [2.894688, 2.919504, 4.33945], [2.883009, 5.898048, 4.064805], [11.678606, 5.832385, 4.065267], [8.619883, 0.004194, 4.066297], [8.709453, 2.840515, 4.065145], [4.288993, 7.327638, 14.664679], [9.570921, -0.274099, 14.938984], [9.044216, 3.734495, 14.664339], [11.366513, 2.102775, 14.664801], [4.868726, 3.152712, 14.665831], [9.279566, 1.719918, 12.680479], [2.859581, 2.92118, 12.670633], [11.018485, 4.080808, 12.609606], [4.670999, 5.236505, 12.680016], [12.765568, 6.440314, 12.679989], [11.311748, 2.048092, 10.610105], [4.931215, 3.218429, 10.609889], [4.352328, 7.274881, 10.625742], [9.563571, -0.276166, 10.594468], [8.984685, 3.780286, 10.610321], [4.636334, 5.278797, 8.539731], [1.150331, 0.558401, 8.540221], [9.2449, 1.762211, 8.540194], [2.897414, 2.917907, 8.610604], [11.056318, 4.077535, 8.549577], [9.626907, -0.328923, 6.555531], [9.047174, 3.846004, 6.554378], [2.549387, 4.89594, 6.555409], [4.871683, 3.26422, 6.555871], [4.344979, 7.272814, 6.281226], [5.216147, 1.176679, 16.88076], [11.01151, 7.060732, 17.155065], [8.198548, 1.189458, 17.153913], [8.042357, 4.068862, 17.154943], [8.130358, 6.905731, 17.155405], [6.650149, 2.597915, 19.139728], [9.571279, -0.27096, 19.210138], [6.686728, 8.462918, 19.149111], [9.600811, 5.508705, 19.139265], [6.635424, -0.252923, 19.139755], [5.796937, 2.918851, 0.010571], [5.807419, 5.819818, 0.010355], [2.900185, 0.020306, 0.026208], [11.015715, 6.978409, 21.194002], [5.786455, 0.017884, 0.010787], [7.26575, 4.400801, 2.080482], [7.280476, 7.251638, 2.080454], [4.315089, 1.49001, 2.080945], [7.229172, -1.464203, 2.071099], [4.344621, 7.269675, 2.010072], [8.699752, 5.822036, 4.33945], [5.785541, 0.092984, 4.064805], [5.873543, 2.929853, 4.065267], [5.717351, 5.809258, 4.066297], [2.904389, -0.062016, 4.065145], [7.191525, 1.522574, 14.664679], [6.668389, 5.530965, 14.938984], [3.239152, 0.831964, 14.664339], [8.463981, 7.907839, 14.664801], [10.673789, 6.055243, 14.665831], [6.377034, 7.524982, 12.680479], [8.664645, 5.823712, 12.670633], [5.213421, 1.178276, 12.609606], [7.573531, -0.568559, 12.680016], [6.960504, 3.537782, 12.679989], [5.506684, -0.85444, 10.610105], [10.736278, 6.120961, 10.609889], [7.25486, 1.469817, 10.625742], [6.661039, 5.528898, 10.594468], [3.179621, 0.877754, 10.610321], [7.538866, -0.526266, 8.539731], [6.955395, 3.460933, 8.540221], [6.342368, 7.567275, 8.540194], [8.702478, 5.820439, 8.610604], [5.251254, 1.175003, 8.549577], [6.724375, 5.476141, 6.555531], [3.24211, 0.943472, 6.554378], [5.451919, -0.909124, 6.555409], [10.676747, 6.166752, 6.555871], [7.247511, 1.46775, 6.281226]]}, "relaxed_by_dft_angstrom": {"symbols": ["Ag", "Ag", "Ag", "Ag", "Ag", "Ag", "Ag", "Ag", "Ag", "Ag", "Ag", "Ag", "Ag", "Ag", "Ag", "Ag", "Ag", "Ag", "Ag", "Ag", "Ag", "Ag", "Ag", "Ag", "Ag", "Ag", "Ag", "Ag", "Ag", "Ag", "Ag", "Ag", "Ag", "Ag", "Ag", "Ag", "Ag", "Ag", "Ag", "Ag", "Ag", "Ag", "Ag", "Ag", "Ag", "Ag", "Ag", "Ag", "Ag", "Ag", "Ag", "Ag", "Ag", "Ag", "Ag", "Ag", "Ag", "Ag", "Ag", "Ag", "Ag", "Ag", "Ag", "Ag", "Ag", "Ag", "Ag", "Ag", "Ag", "Ag", "Ag", "Ag", "Ag", "Ag", "Ag", "Ag", "Ag", "Ag", "Ag", "Ag", "Ag", "Ag", "Ag", "Ag", "Ag", "Ag", "Ag", "Ag", "Ag", "Ag", "Ag", "Ag", "Ag", "Ag", "Ag", "Ag", "Ag", "Ag", "Ag", "Ag"], "cell": [[8.707596, -2.902532, 0.0], [2.902532, 8.707596, 0.0], [2.322026, 1.161013, 21.199068]], "positions": [[11.021211, 4.079211, 16.88076], [5.206446, 4.1582, 17.155065], [5.296016, 6.994522, 17.153913], [2.237293, 1.16633, 17.154943], [11.03289, 1.100667, 17.155405], [12.455213, 5.500447, 19.139728], [6.668747, 5.534104, 19.210138], [9.58926, 2.657854, 19.149111], [3.795747, 2.606173, 19.139265], [3.732892, 5.552141, 19.139755], [-0.008127, 0.016319, 0.010571], [8.709951, 0.014754, 0.010355], [8.705249, 2.922838, 0.026208], [5.210651, 4.075877, 21.194002], [2.883923, 5.822948, 0.010787], [1.460686, 1.498269, 2.080482], [10.183007, 1.446574, 2.080455], [10.120153, 4.392542, 2.080945], [4.32664, 4.340861, 2.071099], [7.247153, 1.464611, 2.010072], [2.894688, 2.919504, 4.33945], [2.883009, 5.898048, 4.064805], [11.678607, 5.832385, 4.065267], [8.619883, 0.004194, 4.066297], [8.709453, 2.840515, 4.065145], [4.288993, 7.327638, 14.664679], [9.570921, -0.274099, 14.938984], [9.044217, 3.734495, 14.664339], [11.366513, 2.102775, 14.664801], [4.868726, 3.152711, 14.665831], [9.279566, 1.719918, 12.680479], [2.859581, 2.92118, 12.670633], [11.018485, 4.080808, 12.609606], [4.670999, 5.236505, 12.680016], [12.765568, 6.440314, 12.679989], [11.311748, 2.048092, 10.610105], [4.931215, 3.218429, 10.609889], [4.352328, 7.274881, 10.625742], [9.563571, -0.276166, 10.594468], [8.984685, 3.780286, 10.610321], [4.636334, 5.278797, 8.539731], [1.150331, 0.558401, 8.540221], [9.2449, 1.762211, 8.540194], [2.897414, 2.917907, 8.610604], [11.056318, 4.077535, 8.549577], [9.626907, -0.328923, 6.555531], [9.047174, 3.846004, 6.554379], [2.549387, 4.89594, 6.555409], [4.871683, 3.26422, 6.555871], [4.344979, 7.272814, 6.281226], [5.216147, 1.176679, 16.88076], [11.01151, 7.060732, 17.155065], [8.198548, 1.189458, 17.153913], [8.042357, 4.068862, 17.154943], [8.130358, 6.905731, 17.155405], [6.650149, 2.597915, 19.139728], [9.571279, -0.27096, 19.210138], [6.686728, 8.462918, 19.149111], [9.600811, 5.508705, 19.139265], [6.635424, -0.252923, 19.139755], [5.796937, 2.918851, 0.010571], [5.807419, 5.819818, 0.010355], [2.900185, 0.020306, 0.026208], [11.015715, 6.978409, 21.194002], [5.786455, 0.017884, 0.010787], [7.26575, 4.400801, 2.080482], [7.280475, 7.251638, 2.080455], [4.315089, 1.49001, 2.080945], [7.229172, -1.464203, 2.071099], [4.344621, 7.269675, 2.010072], [8.699752, 5.822036, 4.33945], [5.785541, 0.092984, 4.064805], [5.873543, 2.929853, 4.065267], [5.717351, 5.809258, 4.066297], [2.904389, -0.062017, 4.065145], [7.191525, 1.522574, 14.664679], [6.668389, 5.530965, 14.938984], [3.239153, 0.831963, 14.664339], [8.463981, 7.907839, 14.664801], [10.67379, 6.055243, 14.665831], [6.377034, 7.524982, 12.680479], [8.664645, 5.823712, 12.670633], [5.213421, 1.178276, 12.609606], [7.573531, -0.568559, 12.680016], [6.960504, 3.537782, 12.679989], [5.506684, -0.85444, 10.610105], [10.736279, 6.120961, 10.609889], [7.25486, 1.469817, 10.625742], [6.661039, 5.528898, 10.594468], [3.179621, 0.877754, 10.610321], [7.538866, -0.526267, 8.539731], [6.955395, 3.460933, 8.540221], [6.342368, 7.567275, 8.540194], [8.702478, 5.820439, 8.610604], [5.251254, 1.175003, 8.549577], [6.724375, 5.476141, 6.555531], [3.24211, 0.943472, 6.554379], [5.451919, -0.909124, 6.555409], [10.676747, 6.166752, 6.555871], [7.247511, 1.46775, 6.281226]]}}, {"cell": "Σ5(100) twist boundary with one As", "site": "in place of one Ag, 0.1 Å from site 1, with like sites only 2.71 Å apart, 10 neighbours at 2.64–3.14 Å and the next at 3.82", "energy_from_the_grain_eV": -0.293, "k_mesh": [4, 4, 2], "energy_eV": -757649.6027343124, "stress_GPa": [[1.0627, 0.0027, -0.0216], [0.0027, 1.12, 0.0959], [-0.0216, 0.0959, 0.2396]], "total_site_moment_bohr_magnetons": 0.0, "start_made_by": "relaxation in the learned potential PET-OMat", "start_angstrom": {"symbols": ["Ag", "Ag", "Ag", "Ag", "Ag", "Ag", "Ag", "Ag", "Ag", "Ag", "Ag", "Ag", "Ag", "Ag", "Ag", "Ag", "Ag", "Ag", "Ag", "Ag", "Ag", "Ag", "Ag", "Ag", "As", "Ag", "Ag", "Ag", "Ag", "Ag", "Ag", "Ag", "Ag", "Ag", "Ag", "Ag", "Ag", "Ag", "Ag", "Ag", "Ag", "Ag", "Ag", "Ag", "Ag", "Ag", "Ag", "Ag", "Ag", "Ag", "Ag", "Ag", "Ag", "Ag", "Ag", "Ag", "Ag", "Ag", "Ag", "Ag", "Ag", "Ag", "Ag", "Ag", "Ag", "Ag", "Ag", "Ag", "Ag", "Ag", "Ag", "Ag", "Ag", "Ag", "Ag", "Ag", "Ag", "Ag", "Ag", "Ag", "Ag", "Ag", "Ag", "Ag", "Ag", "Ag", "Ag", "Ag", "Ag", "Ag", "Ag", "Ag", "Ag", "Ag", "Ag", "Ag", "Ag", "Ag", "Ag", "Ag"], "cell": [[8.707596, -2.902532, 0.0], [2.902532, 8.707596, 0.0], [2.322026, 1.161013, 21.199068]], "positions": [[11.020401, 4.106117, 16.889056], [5.184901, 4.207479, 17.142093], [5.290666, 7.051831, 17.155995], [2.234468, 1.222538, 17.163574], [11.011917, 1.151453, 17.177462], [12.442499, 5.554715, 19.139304], [6.651888, 5.583738, 19.212989], [9.574773, 2.712631, 19.160207], [3.784686, 2.659405, 19.146837], [3.72561, 5.604751, 19.144161], [-0.025211, 0.067307, 0.015778], [8.693434, 0.069465, 0.013055], [8.692993, 2.978565, 0.02538], [5.189978, 4.139821, 21.207666], [2.873202, 5.876958, 0.013817], [1.441667, 1.556079, 2.072953], [10.179962, 1.501415, 2.096777], [10.122746, 4.461444, 2.081612], [4.312914, 4.404512, 2.087793], [7.203567, 1.50716, 2.00202], [2.932778, 2.934471, 4.350891], [2.852088, 5.972177, 4.112374], [11.679436, 5.93374, 4.077964], [8.610819, 0.08161, 4.081862], [8.680329, 2.868925, 4.000779], [4.294952, 7.274108, 14.655439], [9.580135, -0.292163, 14.942907], [9.051633, 3.679867, 14.688906], [11.383281, 2.060727, 14.665221], [4.886383, 3.11319, 14.672561], [9.294425, 1.676239, 12.684125], [2.873513, 2.87227, 12.679858], [11.023778, 4.036701, 12.614343], [4.686181, 5.188213, 12.679445], [12.779157, 6.39409, 12.68596], [11.32511, 2.000512, 10.613707], [4.947731, 3.17105, 10.612448], [4.361397, 7.222631, 10.628791], [9.576985, -0.32632, 10.602965], [8.999589, 3.728708, 10.613118], [4.659155, 5.231812, 8.550478], [1.16883, 0.500719, 8.551634], [9.265081, 1.712313, 8.532226], [2.904459, 2.863328, 8.6241], [11.053489, 4.01859, 8.537596], [9.648392, -0.406774, 6.546293], [9.080349, 3.767651, 6.446274], [2.602173, 4.831291, 6.5734], [4.89217, 3.195775, 6.587456], [4.352847, 7.261235, 6.297483], [5.214942, 1.203691, 16.886755], [10.992897, 7.108722, 17.144309], [8.191695, 1.248289, 17.157921], [8.038645, 4.126077, 17.1651], [8.112909, 6.956896, 17.176336], [6.630837, 2.657104, 19.140627], [9.553093, -0.223425, 19.214058], [6.675355, 8.513844, 19.160755], [9.591762, 5.564703, 19.147262], [6.629423, -0.197085, 19.144426], [5.778118, 2.980945, 0.012918], [5.799817, 5.873995, 0.022073], [2.885088, 0.075954, 0.02786], [11.002748, 7.036992, 21.200088], [5.77018, 0.081263, 0.012501], [7.253416, 4.475653, 2.088369], [7.265617, 7.322381, 2.082725], [4.295734, 1.553539, 2.085145], [7.211193, -1.399638, 2.081021], [4.325093, 7.323342, 2.017852], [8.690919, 5.92171, 4.330839], [5.740303, 0.149729, 4.099771], [5.877029, 3.002848, 4.077976], [5.683652, 5.890455, 4.078445], [2.872861, 0.003035, 4.05316], [7.198084, 1.468201, 14.655603], [6.679162, 5.513444, 14.943013], [3.24592, 0.779341, 14.685278], [8.478711, 7.865943, 14.663609], [10.69027, 6.016784, 14.675282], [6.390919, 7.482097, 12.68225], [8.679587, 5.773377, 12.681592], [5.221873, 1.131824, 12.610694], [7.586065, -0.61842, 12.677908], [6.976198, 3.493514, 12.686993], [5.524066, -0.915112, 10.608784], [10.746677, 6.06739, 10.607189], [7.272671, 1.422942, 10.631249], [6.681711, 5.479411, 10.599928], [3.195097, 0.826389, 10.616879], [7.561217, -0.580525, 8.550697], [6.986345, 3.414499, 8.537638], [6.363102, 7.51085, 8.546468], [8.714039, 5.740391, 8.589212], [5.269847, 1.119922, 8.571977], [6.73259, 5.420916, 6.540932], [3.274854, 0.891529, 6.569888], [5.474775, -0.958398, 6.567271], [10.683813, 6.107775, 6.575918], [7.233466, 1.402835, 6.343842]]}, "relaxed_by_dft_angstrom": {"symbols": ["Ag", "Ag", "Ag", "Ag", "Ag", "Ag", "Ag", "Ag", "Ag", "Ag", "Ag", "Ag", "Ag", "Ag", "Ag", "Ag", "Ag", "Ag", "Ag", "Ag", "Ag", "Ag", "Ag", "Ag", "As", "Ag", "Ag", "Ag", "Ag", "Ag", "Ag", "Ag", "Ag", "Ag", "Ag", "Ag", "Ag", "Ag", "Ag", "Ag", "Ag", "Ag", "Ag", "Ag", "Ag", "Ag", "Ag", "Ag", "Ag", "Ag", "Ag", "Ag", "Ag", "Ag", "Ag", "Ag", "Ag", "Ag", "Ag", "Ag", "Ag", "Ag", "Ag", "Ag", "Ag", "Ag", "Ag", "Ag", "Ag", "Ag", "Ag", "Ag", "Ag", "Ag", "Ag", "Ag", "Ag", "Ag", "Ag", "Ag", "Ag", "Ag", "Ag", "Ag", "Ag", "Ag", "Ag", "Ag", "Ag", "Ag", "Ag", "Ag", "Ag", "Ag", "Ag", "Ag", "Ag", "Ag", "Ag", "Ag"], "cell": [[8.707596, -2.902532, 0.0], [2.902532, 8.707596, 0.0], [2.322026, 1.161013, 21.199068]], "positions": [[11.022172, 4.106455, 16.88324], [5.18191, 4.199702, 17.138765], [5.289805, 7.052333, 17.150799], [2.239659, 1.218745, 17.161624], [11.011473, 1.150264, 17.169598], [12.443582, 5.556201, 19.12959], [6.650286, 5.582978, 19.208385], [9.572743, 2.711588, 19.150724], [3.775765, 2.654832, 19.145828], [3.72675, 5.601069, 19.132316], [-0.027248, 0.06578, 0.012418], [8.692399, 0.071735, 0.013168], [8.69384, 2.97854, 0.00452], [5.186402, 4.138553, 21.204286], [2.86866, 5.87335, 0.012249], [1.449904, 1.558514, 2.074097], [10.172494, 1.507162, 2.097226], [10.122449, 4.461172, 2.077449], [4.308667, 4.399399, 2.086766], [7.215945, 1.515968, 2.002978], [2.946323, 2.920949, 4.36034], [2.850526, 5.966641, 4.111089], [11.679588, 5.939038, 4.081176], [8.617141, 0.093547, 4.076898], [8.684425, 2.918191, 3.997121], [4.29831, 7.27559, 14.656271], [9.584321, -0.292032, 14.950683], [9.048357, 3.686263, 14.686104], [11.383492, 2.059676, 14.664325], [4.886573, 3.113925, 14.673969], [9.295891, 1.675259, 12.688831], [2.87646, 2.870252, 12.677909], [11.02615, 4.039543, 12.610189], [4.686171, 5.189919, 12.681964], [12.778648, 6.393864, 12.687311], [11.325842, 1.999974, 10.619281], [4.947462, 3.169908, 10.617737], [4.361642, 7.224797, 10.629473], [9.575282, -0.326063, 10.610623], [8.998967, 3.726675, 10.618048], [4.658514, 5.229071, 8.560669], [1.168951, 0.502753, 8.556302], [9.267341, 1.708641, 8.534206], [2.901543, 2.860404, 8.631903], [11.053669, 4.018812, 8.541166], [9.646997, -0.402978, 6.541664], [9.069372, 3.758568, 6.469759], [2.611299, 4.832267, 6.57818], [4.898993, 3.196281, 6.589814], [4.350649, 7.260296, 6.294974], [5.214476, 1.202901, 16.884318], [10.992249, 7.1098, 17.141013], [8.184018, 1.252617, 17.156494], [8.038753, 4.127409, 17.159978], [8.112971, 6.966227, 17.176418], [6.624578, 2.663678, 19.138944], [9.552704, -0.221271, 19.209114], [6.677564, 8.507371, 19.162211], [9.588286, 5.567716, 19.13677], [6.634764, -0.190231, 19.145052], [5.779693, 2.982018, 0.009802], [5.8, 5.872239, 0.017223], [2.884958, 0.076168, 0.02249], [11.004434, 7.035938, 21.195801], [5.773242, 0.085903, 0.011437], [7.25357, 4.466913, 2.079034], [7.259557, 7.312626, 2.075248], [4.305317, 1.546045, 2.082217], [7.213798, -1.397347, 2.080402], [4.319825, 7.325037, 2.014265], [8.685458, 5.913608, 4.338552], [5.739332, 0.129441, 4.093963], [5.877703, 2.993033, 4.080323], [5.68277, 5.878359, 4.07828], [2.87687, -0.007652, 4.05912], [7.201135, 1.466789, 14.657662], [6.677696, 5.516517, 14.952681], [3.24303, 0.782826, 14.686955], [8.475336, 7.863569, 14.666133], [10.691696, 6.022465, 14.676578], [6.391843, 7.483107, 12.683201], [8.680008, 5.77453, 12.679498], [5.223317, 1.129624, 12.610512], [7.582848, -0.616085, 12.680402], [6.973189, 3.491671, 12.689547], [5.526904, -0.91469, 10.610912], [10.746684, 6.070979, 10.609355], [7.274168, 1.42339, 10.634665], [6.679285, 5.478545, 10.606762], [3.196004, 0.822669, 10.620224], [7.563064, -0.579262, 8.550823], [6.986012, 3.415446, 8.541429], [6.365519, 7.512107, 8.552775], [8.712152, 5.743601, 8.597594], [5.268669, 1.122525, 8.578373], [6.725568, 5.431237, 6.547827], [3.273212, 0.888635, 6.57168], [5.476514, -0.95393, 6.566694], [10.683466, 6.102892, 6.578747], [7.227327, 1.399937, 6.334017]]}}, {"cell": "Σ5(100) twist boundary with one As", "site": "interstitial, 9 neighbours at 2.56–2.87 Å and the next at 3.68", "energy_from_the_grain_eV": -0.141, "k_mesh": [4, 4, 2], "energy_eV": -765253.3449021782, "stress_GPa": [[-0.1747, -0.0741, -0.1526], [-0.0741, -0.0387, -0.2352], [-0.1526, -0.2352, -0.6124]], "total_site_moment_bohr_magnetons": 0.0, "start_made_by": "relaxation in the learned potential PET-OMat", "start_angstrom": {"symbols": ["Ag", "Ag", "Ag", "Ag", "Ag", "Ag", "Ag", "Ag", "Ag", "Ag", "Ag", "Ag", "Ag", "Ag", "Ag", "Ag", "Ag", "Ag", "Ag", "Ag", "Ag", "Ag", "Ag", "Ag", "Ag", "Ag", "Ag", "Ag", "Ag", "Ag", "Ag", "Ag", "Ag", "Ag", "Ag", "Ag", "Ag", "Ag", "Ag", "Ag", "Ag", "Ag", "Ag", "Ag", "Ag", "Ag", "Ag", "Ag", "Ag", "Ag", "Ag", "Ag", "Ag", "Ag", "Ag", "Ag", "Ag", "Ag", "Ag", "Ag", "Ag", "Ag", "Ag", "Ag", "Ag", "Ag", "Ag", "Ag", "Ag", "Ag", "Ag", "Ag", "Ag", "Ag", "Ag", "Ag", "Ag", "Ag", "Ag", "Ag", "Ag", "Ag", "Ag", "Ag", "Ag", "Ag", "Ag", "Ag", "Ag", "Ag", "Ag", "Ag", "Ag", "Ag", "Ag", "Ag", "Ag", "Ag", "Ag", "Ag", "As"], "cell": [[8.707596, -2.902532, 0.0], [2.902532, 8.707596, 0.0], [2.322026, 1.161013, 21.199068]], "positions": [[10.943613, 3.877652, 16.84825], [5.43676, 4.157266, 17.202655], [5.299961, 6.957748, 17.136696], [2.913287, 1.319804, 17.278374], [11.384937, 1.142943, 17.200041], [12.632098, 5.665532, 19.146647], [6.78176, 5.652932, 19.28607], [9.773666, 2.796881, 19.202507], [4.061922, 2.752709, 19.302738], [3.900649, 5.667577, 19.223208], [0.115687, 0.181969, 0.038556], [8.858993, 0.137775, 0.037654], [8.861152, 3.081138, 0.042232], [5.408044, 4.203643, 21.285256], [3.013156, 5.951485, 0.082055], [1.604303, 1.60975, 2.102364], [10.334158, 1.569521, 2.087723], [10.286899, 4.531858, 2.130117], [4.496717, 4.456528, 2.127335], [7.395601, 1.59679, 2.044457], [2.985657, 2.966933, 4.313772], [3.03405, 5.97552, 4.090168], [11.855398, 5.983539, 4.177297], [8.779025, 0.167014, 4.061176], [8.889176, 2.947574, 4.064857], [4.166704, 7.055657, 14.577852], [9.514184, -0.335805, 14.709563], [8.806151, 3.562983, 14.625555], [11.132254, 1.949051, 14.605302], [4.663142, 3.012128, 14.800018], [9.099492, 1.583474, 12.600117], [2.741392, 2.775403, 12.618742], [10.837877, 3.93739, 12.579267], [4.509589, 5.057002, 12.664103], [12.58255, 6.268668, 12.62729], [11.158857, 1.909421, 10.588853], [4.770793, 3.071959, 10.576812], [4.193151, 7.117077, 10.610625], [9.402122, -0.425849, 10.580094], [8.812954, 3.634039, 10.578418], [4.470338, 5.139613, 8.50696], [0.993661, 0.418047, 8.562012], [9.108432, 1.610579, 8.540694], [2.738354, 2.801963, 8.596329], [10.908357, 3.929571, 8.54407], [9.474259, -0.498986, 6.5583], [8.872575, 3.733229, 6.61331], [2.369869, 4.787664, 6.479805], [4.729472, 3.092741, 6.56636], [4.27691, 7.182414, 6.325953], [5.662269, 1.305098, 17.037014], [10.526155, 7.921952, 16.706198], [8.690553, 1.741302, 16.860279], [8.188407, 4.450517, 17.15298], [8.003053, 7.187696, 17.290372], [6.938165, 2.733363, 19.186475], [9.684334, -0.138206, 19.083401], [6.836993, 8.561462, 19.377595], [9.780498, 5.713352, 19.114797], [6.807454, -0.115185, 19.265692], [5.981383, 3.050026, 0.043521], [5.981833, 5.911589, 0.090374], [3.108123, 0.156657, 0.128073], [11.199078, 7.107729, 21.215324], [5.995962, 0.130623, 0.048907], [7.425879, 4.500975, 2.121798], [7.465495, 7.362339, 2.093025], [4.515227, 1.62677, 2.146563], [7.398789, -1.350036, 2.13288], [4.470339, 7.407183, 2.038004], [8.791695, 5.86347, 4.329283], [5.942542, 0.167654, 4.102987], [6.053002, 3.084431, 4.185311], [5.87256, 5.980264, 4.05101], [3.081392, 0.052494, 4.041589], [7.058969, 1.308412, 14.624789], [6.553338, 5.409678, 14.874253], [3.033525, 0.667282, 14.612859], [8.247952, 7.763261, 14.641117], [10.386156, 5.888097, 14.65083], [6.222162, 7.374857, 12.622555], [8.484915, 5.65246, 12.629275], [5.034714, 1.05367, 12.623033], [7.381023, -0.735764, 12.635072], [6.756638, 3.36237, 12.670007], [5.343179, -0.992912, 10.594099], [10.564301, 5.972547, 10.585742], [7.077578, 1.317679, 10.605783], [6.494575, 5.371918, 10.570872], [3.026176, 0.734391, 10.588358], [7.375165, -0.666997, 8.51505], [6.793814, 3.316979, 8.545749], [6.202577, 7.416375, 8.534925], [8.541788, 5.709039, 8.597451], [5.098795, 1.021143, 8.5367], [6.568019, 5.307082, 6.549137], [3.063415, 0.822716, 6.600866], [5.276118, -1.021837, 6.484874], [10.545584, 5.998199, 6.570243], [7.186877, 1.377793, 6.330322], [12.368067, 6.107869, 16.393448]]}, "relaxed_by_dft_angstrom": {"symbols": ["Ag", "Ag", "Ag", "Ag", "Ag", "Ag", "Ag", "Ag", "Ag", "Ag", "Ag", "Ag", "Ag", "Ag", "Ag", "Ag", "Ag", "Ag", "Ag", "Ag", "Ag", "Ag", "Ag", "Ag", "Ag", "Ag", "Ag", "Ag", "Ag", "Ag", "Ag", "Ag", "Ag", "Ag", "Ag", "Ag", "Ag", "Ag", "Ag", "Ag", "Ag", "Ag", "Ag", "Ag", "Ag", "Ag", "Ag", "Ag", "Ag", "Ag", "Ag", "Ag", "Ag", "Ag", "Ag", "Ag", "Ag", "Ag", "Ag", "Ag", "Ag", "Ag", "Ag", "Ag", "Ag", "Ag", "Ag", "Ag", "Ag", "Ag", "Ag", "Ag", "Ag", "Ag", "Ag", "Ag", "Ag", "Ag", "Ag", "Ag", "Ag", "Ag", "Ag", "Ag", "Ag", "Ag", "Ag", "Ag", "Ag", "Ag", "Ag", "Ag", "Ag", "Ag", "Ag", "Ag", "Ag", "Ag", "Ag", "Ag", "As"], "cell": [[8.707596, -2.902532, 0.0], [2.902532, 8.707596, 0.0], [2.322026, 1.161013, 21.199068]], "positions": [[10.938107, 3.890105, 16.850524], [5.427336, 4.149954, 17.201647], [5.295144, 6.942369, 17.136244], [2.945454, 1.335673, 17.27921], [11.371505, 1.15635, 17.200048], [12.624803, 5.675047, 19.1372], [6.778912, 5.653419, 19.2909], [9.771179, 2.800501, 19.20493], [4.056061, 2.757136, 19.316428], [3.898591, 5.668903, 19.229143], [0.110162, 0.180179, 0.039604], [8.854452, 0.134975, 0.040665], [8.860145, 3.083668, 0.041061], [5.407209, 4.203185, 21.293543], [3.00461, 5.949779, 0.086694], [1.603321, 1.605983, 2.105668], [10.329082, 1.563963, 2.091432], [10.28612, 4.531457, 2.140758], [4.498339, 4.460477, 2.126119], [7.399599, 1.599846, 2.044481], [2.989678, 2.965771, 4.315709], [3.036152, 5.962549, 4.089864], [11.857319, 5.98056, 4.179925], [8.781863, 0.166032, 4.066096], [8.888415, 2.950313, 4.066471], [4.173513, 7.046107, 14.567513], [9.513112, -0.332749, 14.716793], [8.805412, 3.563845, 14.624078], [11.133009, 1.948541, 14.607667], [4.669035, 3.01191, 14.79962], [9.103602, 1.580877, 12.595664], [2.738371, 2.773175, 12.614801], [10.839025, 3.940458, 12.576009], [4.505951, 5.055602, 12.656924], [12.5838, 6.266656, 12.617021], [11.156429, 1.9098, 10.583328], [4.76995, 3.075404, 10.573828], [4.196112, 7.1153, 10.604018], [9.399294, -0.42639, 10.572975], [8.811226, 3.629801, 10.580184], [4.470417, 5.137528, 8.508527], [0.996475, 0.416192, 8.561965], [9.106391, 1.609333, 8.540329], [2.737649, 2.801723, 8.595358], [10.903451, 3.930228, 8.54584], [9.470198, -0.497527, 6.559911], [8.871295, 3.729427, 6.610646], [2.373898, 4.790156, 6.481855], [4.73223, 3.092045, 6.564759], [4.27701, 7.177431, 6.323388], [5.689349, 1.306767, 17.032006], [10.545849, 7.895486, 16.737413], [8.669023, 1.74967, 16.866688], [8.179415, 4.462724, 17.143433], [7.996093, 7.202699, 17.290713], [6.933417, 2.73997, 19.192246], [9.674969, -0.137436, 19.081238], [6.828637, 8.561686, 19.386726], [9.77539, 5.715656, 19.109445], [6.801535, -0.110887, 19.276245], [5.981843, 3.053294, 0.046261], [5.97925, 5.912149, 0.09319], [3.108372, 0.158084, 0.13662], [11.197176, 7.108377, 21.216847], [5.992941, 0.134897, 0.053011], [7.426038, 4.500089, 2.124181], [7.466648, 7.358244, 2.094564], [4.521719, 1.629664, 2.147851], [7.399655, -1.347875, 2.137419], [4.468745, 7.404584, 2.03939], [8.792623, 5.86502, 4.332708], [5.94592, 0.164877, 4.101348], [6.051389, 3.086016, 4.186376], [5.875934, 5.979923, 4.05425], [3.088158, 0.056922, 4.038843], [7.065044, 1.299873, 14.620314], [6.550852, 5.398994, 14.872479], [3.036976, 0.675466, 14.610695], [8.242783, 7.755054, 14.644817], [10.38502, 5.889533, 14.655624], [6.223417, 7.379114, 12.618239], [8.487764, 5.654438, 12.62431], [5.036628, 1.050105, 12.620978], [7.38369, -0.740194, 12.636782], [6.754844, 3.359697, 12.668623], [5.342701, -0.992028, 10.58766], [10.562534, 5.974541, 10.578815], [7.074175, 1.314762, 10.604849], [6.497416, 5.370378, 10.571793], [3.030188, 0.735901, 10.581592], [7.370056, -0.665931, 8.508093], [6.796126, 3.316134, 8.547297], [6.204332, 7.415277, 8.532165], [8.540102, 5.705858, 8.598445], [5.095858, 1.025715, 8.534511], [6.56486, 5.306318, 6.55006], [3.061231, 0.821364, 6.595427], [5.277111, -1.015804, 6.48106], [10.548657, 5.996693, 6.569392], [7.185181, 1.377115, 6.325329], [12.408663, 6.099299, 16.363744]]}}, {"cell": "Σ5(100) twist boundary with one As", "site": "in place of one Ag, 0.1 Å from site 2, 12 neighbours at 2.93–3.15 Å and the next at 4.06", "energy_from_the_grain_eV": -0.081, "k_mesh": [4, 4, 2], "energy_eV": -757649.3891361014, "stress_GPa": [[1.0057, -0.0315, 0.0094], [-0.0315, 1.0532, -0.0243], [0.0094, -0.0243, 0.1304]], "total_site_moment_bohr_magnetons": 0.0, "start_made_by": "relaxation in the learned potential PET-OMat", "start_angstrom": {"symbols": ["Ag", "Ag", "Ag", "Ag", "Ag", "Ag", "Ag", "Ag", "Ag", "Ag", "Ag", "Ag", "Ag", "Ag", "Ag", "Ag", "Ag", "Ag", "Ag", "Ag", "Ag", "Ag", "Ag", "Ag", "Ag", "Ag", "Ag", "Ag", "Ag", "Ag", "Ag", "Ag", "Ag", "Ag", "Ag", "Ag", "Ag", "Ag", "Ag", "Ag", "Ag", "Ag", "Ag", "Ag", "Ag", "Ag", "Ag", "Ag", "Ag", "Ag", "As", "Ag", "Ag", "Ag", "Ag", "Ag", "Ag", "Ag", "Ag", "Ag", "Ag", "Ag", "Ag", "Ag", "Ag", "Ag", "Ag", "Ag", "Ag", "Ag", "Ag", "Ag", "Ag", "Ag", "Ag", "Ag", "Ag", "Ag", "Ag", "Ag", "Ag", "Ag", "Ag", "Ag", "Ag", "Ag", "Ag", "Ag", "Ag", "Ag", "Ag", "Ag", "Ag", "Ag", "Ag", "Ag", "Ag", "Ag", "Ag", "Ag"], "cell": [[8.707596, -2.902532, 0.0], [2.902532, 8.707596, 0.0], [2.322026, 1.161013, 21.199068]], "positions": [[11.024195, 4.090562, 16.887907], [5.203992, 4.167016, 17.159546], [5.289942, 6.994003, 17.16355], [2.256916, 1.184815, 17.166343], [11.009253, 1.130951, 17.173512], [12.459721, 5.517158, 19.149949], [6.669805, 5.551818, 19.218019], [9.590124, 2.677976, 19.162477], [3.79392, 2.633739, 19.168645], [3.735458, 5.570093, 19.149858], [-0.007639, 0.035523, 0.024012], [8.714072, 0.033006, 0.020798], [8.708477, 2.939979, 0.037247], [5.215361, 4.095812, 21.206427], [2.884912, 5.840061, 0.022134], [1.463907, 1.51678, 2.091522], [10.187477, 1.464093, 2.089016], [10.122043, 4.410151, 2.090347], [4.328652, 4.356974, 2.081348], [7.250279, 1.479168, 2.018815], [2.897143, 2.928476, 4.346402], [2.882222, 5.913636, 4.076362], [11.681932, 5.849949, 4.073288], [8.622808, 0.021502, 4.073725], [8.709875, 2.85477, 4.068314], [4.28689, 7.298575, 14.666148], [9.570955, -0.276613, 14.944368], [9.040373, 3.734006, 14.675197], [11.350483, 2.091578, 14.667923], [4.858804, 3.15955, 14.652652], [9.274739, 1.71816, 12.680391], [2.850207, 2.912111, 12.665768], [11.014884, 4.071506, 12.611038], [4.662075, 5.220882, 12.680753], [12.766925, 6.422737, 12.682151], [11.305351, 2.039873, 10.609384], [4.928191, 3.210798, 10.611096], [4.349151, 7.259982, 10.625538], [9.562017, -0.285901, 10.593239], [8.984367, 3.77493, 10.60886], [4.634679, 5.2695, 8.541236], [1.150983, 0.548208, 8.543114], [9.24294, 1.75233, 8.541927], [2.896036, 2.90982, 8.614065], [11.056149, 4.067504, 8.548294], [9.625841, -0.341129, 6.559503], [9.044609, 3.839255, 6.56159], [2.5476, 4.88687, 6.557274], [4.86992, 3.252687, 6.563837], [4.34697, 7.269986, 6.285607], [5.216911, 1.169939, 16.769568], [11.039945, 7.065953, 17.163948], [8.19248, 1.215148, 17.159358], [8.058789, 4.116262, 17.171242], [8.136394, 6.937635, 17.166504], [6.662288, 2.623665, 19.166054], [9.573067, -0.254357, 19.218654], [6.679324, 8.472169, 19.183363], [9.607356, 5.529081, 19.151638], [6.648369, -0.243677, 19.167611], [5.799679, 2.935645, 0.021907], [5.809208, 5.833389, 0.022543], [2.905225, 0.037603, 0.048722], [11.018632, 6.995073, 21.205884], [5.792705, 0.034045, 0.022831], [7.266697, 4.415508, 2.088048], [7.285347, 7.266361, 2.092074], [4.320118, 1.507769, 2.09398], [7.232614, -1.447194, 2.080972], [4.344446, 7.28402, 2.019797], [8.702295, 5.83114, 4.347234], [5.786429, 0.108011, 4.076001], [5.87805, 2.947255, 4.07474], [5.71994, 5.825615, 4.071694], [2.904277, -0.048564, 4.068943], [7.207758, 1.513061, 14.642031], [6.667654, 5.525605, 14.944149], [3.214629, 0.808991, 14.648065], [8.466019, 7.874363, 14.638713], [10.686091, 6.048031, 14.674877], [6.372302, 7.5065, 12.671561], [8.67129, 5.814483, 12.67222], [5.209475, 1.169697, 12.600532], [7.580557, -0.581722, 12.672587], [6.960779, 3.535875, 12.676799], [5.507544, -0.865514, 10.612723], [10.739438, 6.109912, 10.608596], [7.255439, 1.46262, 10.628506], [6.659975, 5.518866, 10.593151], [3.176404, 0.867063, 10.611393], [7.537429, -0.534613, 8.542794], [6.954303, 3.452045, 8.543986], [6.342726, 7.557353, 8.543262], [8.701325, 5.814042, 8.61375], [5.251154, 1.165039, 8.555911], [6.722663, 5.465571, 6.558281], [3.242662, 0.936659, 6.561242], [5.450759, -0.916202, 6.558725], [10.67518, 6.156951, 6.563049], [7.24795, 1.464613, 6.286775]]}, "relaxed_by_dft_angstrom": {"symbols": ["Ag", "Ag", "Ag", "Ag", "Ag", "Ag", "Ag", "Ag", "Ag", "Ag", "Ag", "Ag", "Ag", "Ag", "Ag", "Ag", "Ag", "Ag", "Ag", "Ag", "Ag", "Ag", "Ag", "Ag", "Ag", "Ag", "Ag", "Ag", "Ag", "Ag", "Ag", "Ag", "Ag", "Ag", "Ag", "Ag", "Ag", "Ag", "Ag", "Ag", "Ag", "Ag", "Ag", "Ag", "Ag", "Ag", "Ag", "Ag", "Ag", "Ag", "As", "Ag", "Ag", "Ag", "Ag", "Ag", "Ag", "Ag", "Ag", "Ag", "Ag", "Ag", "Ag", "Ag", "Ag", "Ag", "Ag", "Ag", "Ag", "Ag", "Ag", "Ag", "Ag", "Ag", "Ag", "Ag", "Ag", "Ag", "Ag", "Ag", "Ag", "Ag", "Ag", "Ag", "Ag", "Ag", "Ag", "Ag", "Ag", "Ag", "Ag", "Ag", "Ag", "Ag", "Ag", "Ag", "Ag", "Ag", "Ag", "Ag"], "cell": [[8.707596, -2.902532, 0.0], [2.902532, 8.707596, 0.0], [2.322026, 1.161013, 21.199068]], "positions": [[11.024195, 4.090562, 16.887907], [5.203992, 4.167016, 17.159546], [5.289942, 6.994003, 17.16355], [2.256916, 1.184815, 17.166343], [11.009253, 1.130951, 17.173512], [12.459721, 5.517158, 19.149949], [6.669805, 5.551818, 19.218019], [9.590124, 2.677976, 19.162477], [3.79392, 2.633739, 19.168645], [3.735458, 5.570093, 19.149858], [-0.007639, 0.035523, 0.024012], [8.714072, 0.033006, 0.020798], [8.708477, 2.939979, 0.037247], [5.215361, 4.095812, 21.206427], [2.884912, 5.840061, 0.022134], [1.463907, 1.51678, 2.091522], [10.187477, 1.464093, 2.089016], [10.122043, 4.410151, 2.090347], [4.328652, 4.356974, 2.081348], [7.250279, 1.479168, 2.018815], [2.897143, 2.928476, 4.346402], [2.882222, 5.913636, 4.076362], [11.681932, 5.849949, 4.073288], [8.622808, 0.021502, 4.073725], [8.709875, 2.85477, 4.068314], [4.28689, 7.298575, 14.666148], [9.570955, -0.276613, 14.944368], [9.040373, 3.734006, 14.675197], [11.350483, 2.091578, 14.667923], [4.858804, 3.15955, 14.652652], [9.274739, 1.71816, 12.680391], [2.850207, 2.912111, 12.665768], [11.014884, 4.071506, 12.611038], [4.662075, 5.220882, 12.680753], [12.766925, 6.422737, 12.682151], [11.305351, 2.039873, 10.609384], [4.928191, 3.210798, 10.611096], [4.349151, 7.259982, 10.625538], [9.562017, -0.285901, 10.593239], [8.984367, 3.77493, 10.60886], [4.634679, 5.2695, 8.541236], [1.150983, 0.548208, 8.543114], [9.24294, 1.75233, 8.541927], [2.896036, 2.90982, 8.614065], [11.056149, 4.067504, 8.548294], [9.625841, -0.341129, 6.559503], [9.044609, 3.839255, 6.56159], [2.5476, 4.88687, 6.557274], [4.86992, 3.252687, 6.563837], [4.34697, 7.269986, 6.285607], [5.216911, 1.169939, 16.769568], [11.039945, 7.065953, 17.163948], [8.19248, 1.215148, 17.159358], [8.058789, 4.116262, 17.171242], [8.136394, 6.937635, 17.166504], [6.662288, 2.623665, 19.166054], [9.573067, -0.254357, 19.218654], [6.679324, 8.472169, 19.183363], [9.607356, 5.529081, 19.151638], [6.648369, -0.243677, 19.167611], [5.799679, 2.935645, 0.021907], [5.809208, 5.833389, 0.022543], [2.905225, 0.037603, 0.048722], [11.018632, 6.995073, 21.205884], [5.792705, 0.034045, 0.022831], [7.266697, 4.415508, 2.088048], [7.285347, 7.266361, 2.092074], [4.320118, 1.507769, 2.09398], [7.232614, -1.447194, 2.080972], [4.344446, 7.28402, 2.019797], [8.702295, 5.83114, 4.347234], [5.786429, 0.108011, 4.076001], [5.87805, 2.947255, 4.07474], [5.71994, 5.825615, 4.071694], [2.904277, -0.048564, 4.068943], [7.207758, 1.513061, 14.642031], [6.667654, 5.525605, 14.944149], [3.214629, 0.808991, 14.648065], [8.466019, 7.874363, 14.638713], [10.686091, 6.048031, 14.674877], [6.372302, 7.5065, 12.671561], [8.67129, 5.814483, 12.67222], [5.209475, 1.169697, 12.600532], [7.580557, -0.581722, 12.672587], [6.960779, 3.535875, 12.676799], [5.507544, -0.865514, 10.612723], [10.739438, 6.109912, 10.608596], [7.255439, 1.46262, 10.628506], [6.659975, 5.518866, 10.593151], [3.176404, 0.867063, 10.611393], [7.537429, -0.534613, 8.542794], [6.954303, 3.452045, 8.543986], [6.342726, 7.557353, 8.543262], [8.701325, 5.814042, 8.61375], [5.251154, 1.165039, 8.555911], [6.722663, 5.465571, 6.558281], [3.242662, 0.936659, 6.561242], [5.450759, -0.916202, 6.558725], [10.67518, 6.156951, 6.563049], [7.24795, 1.464613, 6.286775]]}}, {"cell": "Σ5(100) twist boundary with one As", "site": "in place of one Ag, 0.1 Å from site 3, with like sites only 2.85 Å apart, 12 neighbours at 2.80–3.08 Å and the next at 4.05", "energy_from_the_grain_eV": 0.018, "k_mesh": [4, 4, 2], "energy_eV": -757649.2902661128, "stress_GPa": [[1.0659, -0.021, 0.0056], [-0.021, 1.1275, 0.0079], [0.0056, 0.0079, 0.1291]], "total_site_moment_bohr_magnetons": 0.0, "start_made_by": "relaxation in the learned potential PET-OMat", "start_angstrom": {"symbols": ["Ag", "Ag", "Ag", "Ag", "Ag", "Ag", "Ag", "Ag", "Ag", "Ag", "Ag", "Ag", "Ag", "Ag", "Ag", "Ag", "Ag", "Ag", "Ag", "Ag", "Ag", "Ag", "Ag", "Ag", "Ag", "Ag", "Ag", "Ag", "Ag", "Ag", "Ag", "Ag", "Ag", "Ag", "Ag", "Ag", "Ag", "Ag", "Ag", "Ag", "Ag", "Ag", "As", "Ag", "Ag", "Ag", "Ag", "Ag", "Ag", "Ag", "Ag", "Ag", "Ag", "Ag", "Ag", "Ag", "Ag", "Ag", "Ag", "Ag", "Ag", "Ag", "Ag", "Ag", "Ag", "Ag", "Ag", "Ag", "Ag", "Ag", "Ag", "Ag", "Ag", "Ag", "Ag", "Ag", "Ag", "Ag", "Ag", "Ag", "Ag", "Ag", "Ag", "Ag", "Ag", "Ag", "Ag", "Ag", "Ag", "Ag", "Ag", "Ag", "Ag", "Ag", "Ag", "Ag", "Ag", "Ag", "Ag", "Ag"], "cell": [[8.707596, -2.902532, 0.0], [2.902532, 8.707596, 0.0], [2.322026, 1.161013, 21.199068]], "positions": [[11.014908, 4.074752, 16.88753], [5.19728, 4.142923, 17.167171], [5.28548, 6.971429, 17.165829], [2.227184, 1.143011, 17.153622], [11.024011, 1.085097, 17.158168], [12.446497, 5.483431, 19.146689], [6.662485, 5.516275, 19.215997], [9.579309, 2.640586, 19.152711], [3.784286, 2.588, 19.142096], [3.720198, 5.534813, 19.146386], [-0.01855, -0.002426, 0.015341], [8.699591, -0.003988, 0.016025], [8.694997, 2.905041, 0.031664], [5.198087, 4.059232, 21.197259], [2.87403, 5.804512, 0.014398], [1.446767, 1.479993, 2.084501], [10.173541, 1.427766, 2.086815], [10.111738, 4.370088, 2.085047], [4.315803, 4.325589, 2.072411], [7.238518, 1.444311, 2.011849], [2.883081, 2.917992, 4.342116], [2.871487, 5.877379, 4.083547], [11.659611, 5.809027, 4.063185], [8.601535, -0.022144, 4.069713], [8.700523, 2.821522, 4.064233], [4.303015, 7.362017, 14.676818], [9.578504, -0.261891, 14.949821], [9.059418, 3.767665, 14.668837], [11.383675, 2.127086, 14.683133], [4.883159, 3.176052, 14.666182], [9.297723, 1.743085, 12.70508], [2.87472, 2.950521, 12.677651], [11.035157, 4.102698, 12.616571], [4.678734, 5.266105, 12.690357], [12.785329, 6.467138, 12.686174], [11.326322, 2.074625, 10.611797], [4.941102, 3.246123, 10.627517], [4.371172, 7.300365, 10.639367], [9.594194, -0.259419, 10.607223], [8.999491, 3.812163, 10.623443], [4.661978, 5.304445, 8.553439], [1.182985, 0.563721, 8.542119], [9.157941, 1.821218, 8.46423], [2.940763, 2.915984, 8.61772], [11.086729, 4.125315, 8.558837], [9.662121, -0.34535, 6.541926], [9.044043, 3.896239, 6.534394], [2.536589, 4.918586, 6.592817], [4.866521, 3.314458, 6.537375], [4.344894, 7.284423, 6.286861], [5.212127, 1.171518, 16.886891], [11.004179, 7.043632, 17.167782], [8.186903, 1.165127, 17.16775], [8.028795, 4.04491, 17.153823], [8.122938, 6.889675, 17.157524], [6.641001, 2.581023, 19.148366], [9.564812, -0.28912, 19.216878], [6.677409, 8.446386, 19.15083], [9.588891, 5.488762, 19.142288], [6.62459, -0.271434, 19.147079], [5.78723, 2.900447, 0.01626], [5.796502, 5.803508, 0.014213], [2.887587, 0.00158, 0.030215], [11.003697, 6.958958, 21.198083], [5.775285, -0.000734, 0.01628], [7.255177, 4.385603, 2.082558], [7.265297, 7.23425, 2.088215], [4.297966, 1.472763, 2.078478], [7.212939, -1.485384, 2.071279], [4.33137, 7.249958, 2.01554], [8.690015, 5.808501, 4.345219], [5.764692, 0.077031, 4.060537], [5.858232, 2.908091, 4.052992], [5.701779, 5.786495, 4.072575], [2.884352, -0.07635, 4.069696], [7.204926, 1.552981, 14.679647], [6.671801, 5.545841, 14.945273], [3.258359, 0.863619, 14.666769], [8.481071, 7.92487, 14.678283], [10.691569, 6.078842, 14.664779], [6.393825, 7.548306, 12.696474], [8.681265, 5.845632, 12.675405], [5.23652, 1.198239, 12.619524], [7.592111, -0.54218, 12.69069], [6.973882, 3.563919, 12.690367], [5.525838, -0.832016, 10.623091], [10.756395, 6.150194, 10.620071], [7.261638, 1.492939, 10.649244], [6.676074, 5.558096, 10.609802], [3.203918, 0.89771, 10.624923], [7.564709, -0.511353, 8.544987], [6.940677, 3.505459, 8.539232], [6.367771, 7.591139, 8.553567], [8.721777, 5.859227, 8.619983], [5.264438, 1.196503, 8.554923], [6.725499, 5.526033, 6.562044], [3.282447, 0.954249, 6.543014], [5.476086, -0.896325, 6.56357], [10.694915, 6.189406, 6.554492], [7.19813, 1.467899, 6.231993]]}, "relaxed_by_dft_angstrom": {"symbols": ["Ag", "Ag", "Ag", "Ag", "Ag", "Ag", "Ag", "Ag", "Ag", "Ag", "Ag", "Ag", "Ag", "Ag", "Ag", "Ag", "Ag", "Ag", "Ag", "Ag", "Ag", "Ag", "Ag", "Ag", "Ag", "Ag", "Ag", "Ag", "Ag", "Ag", "Ag", "Ag", "Ag", "Ag", "Ag", "Ag", "Ag", "Ag", "Ag", "Ag", "Ag", "Ag", "As", "Ag", "Ag", "Ag", "Ag", "Ag", "Ag", "Ag", "Ag", "Ag", "Ag", "Ag", "Ag", "Ag", "Ag", "Ag", "Ag", "Ag", "Ag", "Ag", "Ag", "Ag", "Ag", "Ag", "Ag", "Ag", "Ag", "Ag", "Ag", "Ag", "Ag", "Ag", "Ag", "Ag", "Ag", "Ag", "Ag", "Ag", "Ag", "Ag", "Ag", "Ag", "Ag", "Ag", "Ag", "Ag", "Ag", "Ag", "Ag", "Ag", "Ag", "Ag", "Ag", "Ag", "Ag", "Ag", "Ag", "Ag"], "cell": [[8.707596, -2.902532, 0.0], [2.902532, 8.707596, 0.0], [2.322026, 1.161013, 21.199068]], "positions": [[11.017427, 4.080273, 16.878594], [5.194718, 4.139573, 17.168003], [5.282913, 6.973825, 17.162509], [2.2315, 1.143289, 17.150992], [11.025166, 1.088688, 17.157809], [12.446743, 5.486026, 19.144538], [6.66068, 5.517466, 19.217645], [9.579721, 2.641468, 19.153343], [3.782202, 2.583841, 19.139517], [3.723026, 5.53578, 19.146469], [-0.020288, -0.003337, 0.012867], [8.700479, -0.006952, 0.0138], [8.696373, 2.905587, 0.026191], [5.196385, 4.058348, 21.198726], [2.874072, 5.805087, 0.014037], [1.446147, 1.474141, 2.079622], [10.171446, 1.426183, 2.082679], [10.112722, 4.369261, 2.078568], [4.320001, 4.326813, 2.065612], [7.238875, 1.447267, 2.004699], [2.889778, 2.916076, 4.34418], [2.88005, 5.873255, 4.069187], [11.654871, 5.807618, 4.061519], [8.601224, -0.023788, 4.065372], [8.705152, 2.827319, 4.067439], [4.307532, 7.368399, 14.678367], [9.580767, -0.262564, 14.962497], [9.054691, 3.772993, 14.674744], [11.38644, 2.129283, 14.689878], [4.882838, 3.178073, 14.673551], [9.298152, 1.744028, 12.717768], [2.87851, 2.95197, 12.681574], [11.032093, 4.107279, 12.620152], [4.677261, 5.268628, 12.695508], [12.783827, 6.470521, 12.693007], [11.327603, 2.076742, 10.62592], [4.944917, 3.245439, 10.622056], [4.368838, 7.296832, 10.640139], [9.586744, -0.257274, 10.617254], [8.993038, 3.810921, 10.625121], [4.656177, 5.296997, 8.548768], [1.174141, 0.564805, 8.537833], [9.243115, 1.806192, 8.515277], [2.921669, 2.922952, 8.619383], [11.077002, 4.119918, 8.558348], [9.650172, -0.33251, 6.534609], [9.041495, 3.883448, 6.542137], [2.540158, 4.920907, 6.566605], [4.876582, 3.298416, 6.547511], [4.343215, 7.275054, 6.276077], [5.213226, 1.167321, 16.881166], [11.002763, 7.044787, 17.164638], [8.186893, 1.170815, 17.167313], [8.028377, 4.047853, 17.152509], [8.121055, 6.895447, 17.155063], [6.638041, 2.583404, 19.147795], [9.562228, -0.289558, 19.218709], [6.67526, 8.443733, 19.154133], [9.586469, 5.490849, 19.13854], [6.626561, -0.270437, 19.145404], [5.785835, 2.901271, 0.013452], [5.798482, 5.801902, 0.012038], [2.888452, 0.001384, 0.02504], [11.000833, 6.958523, 21.197949], [5.772565, 0.001607, 0.015584], [7.256463, 4.380477, 2.078888], [7.264426, 7.234788, 2.081542], [4.298851, 1.473685, 2.078934], [7.211243, -1.484344, 2.064432], [4.334032, 7.252027, 2.008319], [8.6905, 5.808951, 4.347105], [5.766267, 0.073155, 4.05799], [5.859333, 2.909277, 4.058524], [5.713763, 5.789459, 4.06966], [2.887172, -0.075313, 4.068072], [7.205494, 1.550742, 14.687061], [6.666087, 5.545781, 14.949814], [3.261295, 0.863596, 14.669395], [8.48013, 7.916214, 14.677454], [10.689307, 6.082487, 14.669309], [6.395286, 7.549187, 12.69553], [8.677765, 5.842014, 12.674883], [5.238864, 1.199286, 12.622791], [7.591114, -0.541632, 12.693406], [6.970395, 3.558528, 12.692684], [5.52415, -0.824144, 10.622522], [10.754438, 6.152293, 10.617407], [7.264458, 1.492715, 10.645892], [6.67499, 5.553032, 10.609225], [3.192596, 0.896847, 10.629475], [7.562236, -0.49055, 8.540611], [6.963167, 3.483466, 8.539446], [6.358733, 7.587421, 8.552085], [8.720101, 5.870485, 8.622073], [5.240707, 1.197255, 8.558984], [6.726671, 5.51565, 6.560697], [3.265215, 0.951165, 6.538919], [5.470021, -0.885346, 6.559984], [10.690424, 6.191722, 6.553429], [7.206989, 1.472176, 6.233612]]}}], "run_times": ["r²SCAN equation of state in the DFT code (1 atoms): 14 s on 16 vCPUs (Intel Xeon).", "vibrations with the learned potential PET-OMat (108 atoms): 63 s on 16 vCPUs (Intel Xeon).", "search for sites, and vibrations, with the learned potential PET-OMat, 4 runs (88 to 108 atoms): 100 to 244 s each on 16 vCPUs (AMD EPYC, Intel Xeon).", "r²SCAN relaxation, 16 runs (88 to 108 atoms): 119 to 993 s each on 16 vCPUs (AMD EPYC, Intel Xeon).", "search for the boundary's structure with the learned potential PET-OMat, 3 runs (88 to 100 atoms): 48 to 56 s each on 16 vCPUs (Intel Xeon)."]}